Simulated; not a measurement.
{"material": "Be in W at 800 K", "family": "solutes at the grain boundaries of liners, plugs and other chip metals", "design": {"metal": "W", "solute": "Be", "kelvin": 800}, "subject": "A solute's segregation to high-angle grain boundaries of a metal", "method": "The DFT code: r²SCAN with PAW at 420 eV and Gaussian smearing of 0.2 eV, extrapolated to none, with spin where the host is Co, and a starting spin on solutes that may keep one. One solute lies in a crystal of 96 to 128 atoms, or at one of three high-angle boundaries in a periodic bicrystal of 80 to 112. The learned potential PET-OMat (or PET-MAD, for Ti, and for O and F in Co, Mo and W) picks up to four sites at each, and DFT relaxes them. The boundaries' widths, the harmonic vibrations and the thermal expansion come from such a potential. White and Coghlan's isotherm combines the sites. Each energy is corrected, from DFT's stress, for the strain that the cell would release if the grain could swell or the boundary widen. The boundary's stiffness is the potential's.", "check_against_measurements": {"summary": "No usable free energy of one solute was found measured in any of these metals, so the checks are on others. On fourteen pairs in Cu, Ni, Al, Pt and Nb, the change between two solutes was 0.28 eV off, against 0.46 for predicting no change, and on ten in Fe it was 0.55 against 0.35, mostly since P and S were 1.1 and 0.7 eV too strong, with nearly every large change in the right direction. The measured values were about 0.6 of ours, so the error grows with the strength. Four pairs in hcp metals were checked, which is too few for a verdict. Ca and Y in Mg (−0.37 and −0.25 eV) were near the −0.32 and −0.27 that we derived from single boundaries' profiles (Mouhib 2024, whose own value from the peak is about −0.16, and Robson 2016). Co and Cr in Zr were too strong by 1.2 and 0.5 eV, against tracer diffusion's −0.07 and 0 (Corvalán Moya 2007), and the cause is unchecked. In an as-grown Ru film, which needn't be at equilibrium, one impurity that segregates in our calculation wasn't enriched at the boundaries (Wang and co-workers). Nothing checks the deepest site or the added volume, and the clean boundaries' energies, which the reports print, failed a check against hot metals, by threefold in W and Mo.", "properties": {"free energy of segregation to the boundaries": {"bar": "unchecked", "least_change_taken_as_resolved": "0.7 eV"}}, "failed": {"a clean boundary's energy": "an error in a change of 0.60 in the logarithm, against a bar of 0.30 and 0.50 for predicting no change"}}, "limits": "Three ordered boundaries stand for a polycrystal's. The sites fill independently, so solutes neither attract nor repel one another, beyond their own images 5 to 10 Å away. Whether the solute would dissolve or precipitate isn't tested. A site is set aside if the boundary rebuilds around it and stays so without the solute. In the small cell one grain can slide about 1 Å towards a solute. Such sites are kept, and their number is rough. A solute with no preference comes out near −0.05 eV, since the sites that are counted can make several monolayers. The boundaries in Ti, hcp Co and Au include twins or other boundaries of low energy, since some that are more general rebuild in the potential. r²SCAN in the DFT code gives hcp Co a fault of −75 mJ/m², against a measured 27 (Korner 1983), and magnetises Pd, which is held nonmagnetic here. The causes are unchecked. A solute with spin starts from one state in each cell, and no lower one is sought. In test cells of non-magnetic metals, of which only Cu's had a grain boundary, other starts lowered none by more than 0.13 eV, except Co in Au (0.7 eV). At the twist boundaries of Ti and hcp Co, the k-mesh lacks some of the cell's symmetry along its long axis, which the DFT code may warn of. The effect wasn't measured.", "values": [{"property": "volume that one dissolved atom adds", "value": -4.615, "unit": "Å³"}, {"property": "free energy of segregation to the boundaries", "value": -1.95, "unit": "eV"}, {"property": "segregation energy at the deepest site that was calculated", "value": -2.572, "unit": "eV"}], "free_energy_of_segregation_eV_by_kelvin": {"400": -2.021, "500": -2.004, "600": -1.987, "700": -1.968, "800": -1.95, "900": -1.93}, "report": "W is bcc here, with a = 3.169 Å and a bulk modulus of 320 GPa.\nIn the grain, Be (in place of one W, 14 neighbours at 2.74–3.12 Å and the next at 4.48) changes the volume by -4.62 Å³, or -29% of one W atom's. The learned potential PET-OMat relaxed that cell, and r²SCAN relaxed it further.\nThe energy to move one Be from the grain to each site, without vibrations, so that a negative one attracts it. The learned potential PET-OMat picked and first relaxed these sites, and r²SCAN in the DFT code relaxed them further wherever its forces asked for that. A site's number names a place in that clean boundary, and is the same for every solute in this metal. Its count can take in other sites that are nearly alike.\n  Σ3(111) tilt, clean 2.58 J/m² at 0 K:\n    -2.09 eV, counted as 5.7 sites/nm² (interstitial, 11 neighbours at 2.22–2.85 Å and the next at 3.94)\n    -1.61 eV, counted as 5.7 sites/nm² (interstitial, 11 neighbours at 2.21–2.97 Å and the next at 3.85)\n  Σ5(310) tilt, clean 2.38 J/m² at 0 K:\n    -2.12 eV, counted as 6.3 sites/nm² (interstitial, 9 neighbours at 2.29–3.05 Å and the next at 3.77)\n  Σ5(210) tilt, clean 2.93 J/m² at 0 K:\n    -2.57 eV, counted as 4.5 sites/nm² (interstitial, 8 neighbours at 2.37–2.61 Å and the next at 2.97)\n    Sites set aside, since the metal stayed rebuilt in the potential once the solute was gone: 3.\nTo the three boundaries together, at 800 K and a quarter of a monolayer, the free energy of segregation is -1.95 eV. It would be -2.03 without the vibrations and thermal expansion, which are the learned potential's, on the structures that it relaxed.", "cells": [{"cell": "clean grain", "k_mesh": [6, 6, 6], "energy_eV": -1330853.9643856292, "stress_GPa": [[0.0317, 0.0, -0.0], [0.0, 0.0317, 0.0], [-0.0, 0.0, 0.0317]], "total_site_moment_bohr_magnetons": 0.0, "start_made_by": "the ideal lattice", "start_angstrom": {"symbols": ["W", "W", "W", "W", "W", "W", "W", "W", "W", "W", "W", "W", "W", "W", "W", "W", "W", "W", "W", "W", "W", "W", "W", "W", "W", "W", "W", "W", "W", "W", "W", "W", "W", "W", "W", "W", "W", "W", "W", "W", "W", "W", "W", "W", "W", "W", "W", "W", "W", "W", "W", "W", "W", "W", "W", "W", "W", "W", "W", "W", "W", "W", "W", "W", "W", "W", "W", "W", "W", "W", "W", "W", "W", "W", "W", "W", "W", "W", "W", "W", "W", "W", "W", "W", "W", "W", "W", "W", "W", "W", "W", "W", "W", "W", "W", "W", "W", "W", "W", "W", "W", "W", "W", "W", "W", "W", "W", "W", "W", "W", "W", "W", "W", "W", "W", "W", "W", "W", "W", "W", "W", "W", "W", "W", "W", "W", "W", "W"], "cell": [[12.6752, 0.0, 0.0], [0.0, 12.6752, 0.0], [0.0, 0.0, 12.6752]], "positions": [[0.0, 0.0, 0.0], [1.5844, 1.5844, 1.5844], [0.0, 0.0, 3.1688], [1.5844, 1.5844, 4.7532], [0.0, 0.0, 6.3376], [1.5844, 1.5844, 7.922], [0.0, 0.0, 9.5064], [1.5844, 1.5844, 11.0908], [0.0, 3.1688, 0.0], [1.5844, 4.7532, 1.5844], [0.0, 3.1688, 3.1688], [1.5844, 4.7532, 4.7532], [0.0, 3.1688, 6.3376], [1.5844, 4.7532, 7.922], [0.0, 3.1688, 9.5064], [1.5844, 4.7532, 11.0908], [0.0, 6.3376, 0.0], [1.5844, 7.922, 1.5844], [0.0, 6.3376, 3.1688], [1.5844, 7.922, 4.7532], [0.0, 6.3376, 6.3376], [1.5844, 7.922, 7.922], [0.0, 6.3376, 9.5064], [1.5844, 7.922, 11.0908], [0.0, 9.5064, 0.0], [1.5844, 11.0908, 1.5844], [0.0, 9.5064, 3.1688], [1.5844, 11.0908, 4.7532], [0.0, 9.5064, 6.3376], [1.5844, 11.0908, 7.922], [0.0, 9.5064, 9.5064], [1.5844, 11.0908, 11.0908], [3.1688, 0.0, 0.0], [4.7532, 1.5844, 1.5844], [3.1688, 0.0, 3.1688], [4.7532, 1.5844, 4.7532], [3.1688, 0.0, 6.3376], [4.7532, 1.5844, 7.922], [3.1688, 0.0, 9.5064], [4.7532, 1.5844, 11.0908], [3.1688, 3.1688, 0.0], [4.7532, 4.7532, 1.5844], [3.1688, 3.1688, 3.1688], [4.7532, 4.7532, 4.7532], [3.1688, 3.1688, 6.3376], [4.7532, 4.7532, 7.922], [3.1688, 3.1688, 9.5064], [4.7532, 4.7532, 11.0908], [3.1688, 6.3376, 0.0], [4.7532, 7.922, 1.5844], [3.1688, 6.3376, 3.1688], [4.7532, 7.922, 4.7532], [3.1688, 6.3376, 6.3376], [4.7532, 7.922, 7.922], [3.1688, 6.3376, 9.5064], [4.7532, 7.922, 11.0908], [3.1688, 9.5064, 0.0], [4.7532, 11.0908, 1.5844], [3.1688, 9.5064, 3.1688], [4.7532, 11.0908, 4.7532], [3.1688, 9.5064, 6.3376], [4.7532, 11.0908, 7.922], [3.1688, 9.5064, 9.5064], [4.7532, 11.0908, 11.0908], [6.3376, 0.0, 0.0], [7.922, 1.5844, 1.5844], [6.3376, 0.0, 3.1688], [7.922, 1.5844, 4.7532], [6.3376, 0.0, 6.3376], [7.922, 1.5844, 7.922], [6.3376, 0.0, 9.5064], [7.922, 1.5844, 11.0908], [6.3376, 3.1688, 0.0], [7.922, 4.7532, 1.5844], [6.3376, 3.1688, 3.1688], [7.922, 4.7532, 4.7532], [6.3376, 3.1688, 6.3376], [7.922, 4.7532, 7.922], [6.3376, 3.1688, 9.5064], [7.922, 4.7532, 11.0908], [6.3376, 6.3376, 0.0], [7.922, 7.922, 1.5844], [6.3376, 6.3376, 3.1688], [7.922, 7.922, 4.7532], [6.3376, 6.3376, 6.3376], [7.922, 7.922, 7.922], [6.3376, 6.3376, 9.5064], [7.922, 7.922, 11.0908], [6.3376, 9.5064, 0.0], [7.922, 11.0908, 1.5844], [6.3376, 9.5064, 3.1688], [7.922, 11.0908, 4.7532], [6.3376, 9.5064, 6.3376], [7.922, 11.0908, 7.922], [6.3376, 9.5064, 9.5064], [7.922, 11.0908, 11.0908], [9.5064, 0.0, 0.0], [11.0908, 1.5844, 1.5844], [9.5064, 0.0, 3.1688], [11.0908, 1.5844, 4.7532], [9.5064, 0.0, 6.3376], [11.0908, 1.5844, 7.922], [9.5064, 0.0, 9.5064], [11.0908, 1.5844, 11.0908], [9.5064, 3.1688, 0.0], [11.0908, 4.7532, 1.5844], [9.5064, 3.1688, 3.1688], [11.0908, 4.7532, 4.7532], [9.5064, 3.1688, 6.3376], [11.0908, 4.7532, 7.922], [9.5064, 3.1688, 9.5064], [11.0908, 4.7532, 11.0908], [9.5064, 6.3376, 0.0], [11.0908, 7.922, 1.5844], [9.5064, 6.3376, 3.1688], [11.0908, 7.922, 4.7532], [9.5064, 6.3376, 6.3376], [11.0908, 7.922, 7.922], [9.5064, 6.3376, 9.5064], [11.0908, 7.922, 11.0908], [9.5064, 9.5064, 0.0], [11.0908, 11.0908, 1.5844], [9.5064, 9.5064, 3.1688], [11.0908, 11.0908, 4.7532], [9.5064, 9.5064, 6.3376], [11.0908, 11.0908, 7.922], [9.5064, 9.5064, 9.5064], [11.0908, 11.0908, 11.0908]]}, "relaxed_by_dft_angstrom": {"symbols": ["W", "W", "W", "W", "W", "W", "W", "W", "W", "W", "W", "W", "W", "W", "W", "W", "W", "W", "W", "W", "W", "W", "W", "W", "W", "W", "W", "W", "W", "W", "W", "W", "W", "W", "W", "W", "W", "W", "W", "W", "W", "W", "W", "W", "W", "W", "W", "W", "W", "W", "W", "W", "W", "W", "W", "W", "W", "W", "W", "W", "W", "W", "W", "W", "W", "W", "W", "W", "W", "W", "W", "W", "W", "W", "W", "W", "W", "W", "W", "W", "W", "W", "W", "W", "W", "W", "W", "W", "W", "W", "W", "W", "W", "W", "W", "W", "W", "W", "W", "W", "W", "W", "W", "W", "W", "W", "W", "W", "W", "W", "W", "W", "W", "W", "W", "W", "W", "W", "W", "W", "W", "W", "W", "W", "W", "W", "W", "W"], "cell": [[12.6752, 0.0, 0.0], [0.0, 12.6752, 0.0], [0.0, 0.0, 12.6752]], "positions": [[-0.0, -0.0, -0.0], [1.5844, 1.5844, 1.5844], [-0.0, -0.0, 3.1688], [1.5844, 1.5844, 4.7532], [-0.0, -0.0, 6.3376], [1.5844, 1.5844, 7.922], [-0.0, -0.0, 9.5064], [1.5844, 1.5844, 11.0908], [-0.0, 3.1688, -0.0], [1.5844, 4.7532, 1.5844], [-0.0, 3.1688, 3.1688], [1.5844, 4.7532, 4.7532], [-0.0, 3.1688, 6.3376], [1.5844, 4.7532, 7.922], [-0.0, 3.1688, 9.5064], [1.5844, 4.7532, 11.0908], [-0.0, 6.3376, -0.0], [1.5844, 7.922, 1.5844], [-0.0, 6.3376, 3.1688], [1.5844, 7.922, 4.7532], [-0.0, 6.3376, 6.3376], [1.5844, 7.922, 7.922], [-0.0, 6.3376, 9.5064], [1.5844, 7.922, 11.0908], [-0.0, 9.5064, -0.0], [1.5844, 11.0908, 1.5844], [-0.0, 9.5064, 3.1688], [1.5844, 11.0908, 4.7532], [-0.0, 9.5064, 6.3376], [1.5844, 11.0908, 7.922], [-0.0, 9.5064, 9.5064], [1.5844, 11.0908, 11.0908], [3.1688, -0.0, -0.0], [4.7532, 1.5844, 1.5844], [3.1688, -0.0, 3.1688], [4.7532, 1.5844, 4.7532], [3.1688, -0.0, 6.3376], [4.7532, 1.5844, 7.922], [3.1688, -0.0, 9.5064], [4.7532, 1.5844, 11.0908], [3.1688, 3.1688, -0.0], [4.7532, 4.7532, 1.5844], [3.1688, 3.1688, 3.1688], [4.7532, 4.7532, 4.7532], [3.1688, 3.1688, 6.3376], [4.7532, 4.7532, 7.922], [3.1688, 3.1688, 9.5064], [4.7532, 4.7532, 11.0908], [3.1688, 6.3376, -0.0], [4.7532, 7.922, 1.5844], [3.1688, 6.3376, 3.1688], [4.7532, 7.922, 4.7532], [3.1688, 6.3376, 6.3376], [4.7532, 7.922, 7.922], [3.1688, 6.3376, 9.5064], [4.7532, 7.922, 11.0908], [3.1688, 9.5064, -0.0], [4.7532, 11.0908, 1.5844], [3.1688, 9.5064, 3.1688], [4.7532, 11.0908, 4.7532], [3.1688, 9.5064, 6.3376], [4.7532, 11.0908, 7.922], [3.1688, 9.5064, 9.5064], [4.7532, 11.0908, 11.0908], [6.3376, -0.0, -0.0], [7.922, 1.5844, 1.5844], [6.3376, -0.0, 3.1688], [7.922, 1.5844, 4.7532], [6.3376, -0.0, 6.3376], [7.922, 1.5844, 7.922], [6.3376, -0.0, 9.5064], [7.922, 1.5844, 11.0908], [6.3376, 3.1688, -0.0], [7.922, 4.7532, 1.5844], [6.3376, 3.1688, 3.1688], [7.922, 4.7532, 4.7532], [6.3376, 3.1688, 6.3376], [7.922, 4.7532, 7.922], [6.3376, 3.1688, 9.5064], [7.922, 4.7532, 11.0908], [6.3376, 6.3376, -0.0], [7.922, 7.922, 1.5844], [6.3376, 6.3376, 3.1688], [7.922, 7.922, 4.7532], [6.3376, 6.3376, 6.3376], [7.922, 7.922, 7.922], [6.3376, 6.3376, 9.5064], [7.922, 7.922, 11.0908], [6.3376, 9.5064, -0.0], [7.922, 11.0908, 1.5844], [6.3376, 9.5064, 3.1688], [7.922, 11.0908, 4.7532], [6.3376, 9.5064, 6.3376], [7.922, 11.0908, 7.922], [6.3376, 9.5064, 9.5064], [7.922, 11.0908, 11.0908], [9.5064, -0.0, -0.0], [11.0908, 1.5844, 1.5844], [9.5064, -0.0, 3.1688], [11.0908, 1.5844, 4.7532], [9.5064, -0.0, 6.3376], [11.0908, 1.5844, 7.922], [9.5064, -0.0, 9.5064], [11.0908, 1.5844, 11.0908], [9.5064, 3.1688, -0.0], [11.0908, 4.7532, 1.5844], [9.5064, 3.1688, 3.1688], [11.0908, 4.7532, 4.7532], [9.5064, 3.1688, 6.3376], [11.0908, 4.7532, 7.922], [9.5064, 3.1688, 9.5064], [11.0908, 4.7532, 11.0908], [9.5064, 6.3376, -0.0], [11.0908, 7.922, 1.5844], [9.5064, 6.3376, 3.1688], [11.0908, 7.922, 4.7532], [9.5064, 6.3376, 6.3376], [11.0908, 7.922, 7.922], [9.5064, 6.3376, 9.5064], [11.0908, 7.922, 11.0908], [9.5064, 9.5064, -0.0], [11.0908, 11.0908, 1.5844], [9.5064, 9.5064, 3.1688], [11.0908, 11.0908, 4.7532], [9.5064, 9.5064, 6.3376], [11.0908, 11.0908, 7.922], [9.5064, 9.5064, 9.5064], [11.0908, 11.0908, 11.0908]]}}, {"cell": "grain with one Be", "site": "in place of one W, 14 neighbours at 2.74–3.12 Å and the next at 4.48", "energy_from_the_grain_eV": 0.0, "k_mesh": [6, 6, 6], "energy_eV": -1320548.9221277088, "stress_GPa": [[0.7565, 0.0, -0.0], [0.0, 0.7565, -0.0], [-0.0, -0.0, 0.7565]], "total_site_moment_bohr_magnetons": 0.0, "start_made_by": "relaxation in the learned potential PET-OMat", "start_angstrom": {"symbols": ["Be", "W", "W", "W", "W", "W", "W", "W", "W", "W", "W", "W", "W", "W", "W", "W", "W", "W", "W", "W", "W", "W", "W", "W", "W", "W", "W", "W", "W", "W", "W", "W", "W", "W", "W", "W", "W", "W", "W", "W", "W", "W", "W", "W", "W", "W", "W", "W", "W", "W", "W", "W", "W", "W", "W", "W", "W", "W", "W", "W", "W", "W", "W", "W", "W", "W", "W", "W", "W", "W", "W", "W", "W", "W", "W", "W", "W", "W", "W", "W", "W", "W", "W", "W", "W", "W", "W", "W", "W", "W", "W", "W", "W", "W", "W", "W", "W", "W", "W", "W", "W", "W", "W", "W", "W", "W", "W", "W", "W", "W", "W", "W", "W", "W", "W", "W", "W", "W", "W", "W", "W", "W", "W", "W", "W", "W", "W", "W"], "cell": [[12.6752, 0.0, 0.0], [0.0, 12.6752, 0.0], [0.0, 0.0, 12.6752]], "positions": [[0.000457, 0.001355, 0.004553], [1.577403, 1.578301, 1.581498], [0.000457, 0.001355, 3.129837], [1.583219, 1.584117, 4.757238], [0.000457, 0.001355, 6.342153], [1.583219, 1.584117, 7.927067], [0.000457, 0.001355, 9.554468], [1.577403, 1.578301, 11.102807], [0.000457, 3.12664, 0.004553], [1.583219, 4.754041, 1.587315], [0.000457, 3.164459, 3.167656], [1.583232, 4.752205, 4.755402], [0.000457, 3.167839, 6.342153], [1.583232, 4.752205, 7.928903], [0.000457, 3.164459, 9.516649], [1.583219, 4.754041, 11.096991], [0.000457, 6.338955, 0.004553], [1.583219, 7.92387, 1.587315], [0.000457, 6.338955, 3.171036], [1.583232, 7.925706, 4.755402], [0.000457, 6.338955, 6.342153], [1.583232, 7.925706, 7.928903], [0.000457, 6.338955, 9.513269], [1.583219, 7.92387, 11.096991], [0.000457, 9.551271, 0.004553], [1.577403, 11.09961, 1.581498], [0.000457, 9.513452, 3.167656], [1.583219, 11.093793, 4.757238], [0.000457, 9.510072, 6.342153], [1.583219, 11.093793, 7.927067], [0.000457, 9.513452, 9.516649], [1.577403, 11.09961, 11.102807], [3.125742, 0.001355, 0.004553], [4.753143, 1.584117, 1.587315], [3.163561, 0.001355, 3.167656], [4.751307, 1.58413, 4.755402], [3.166941, 0.001355, 6.342153], [4.751307, 1.58413, 7.928903], [3.163561, 0.001355, 9.516649], [4.753143, 1.584117, 11.096991], [3.163561, 3.164459, 0.004553], [4.751307, 4.752205, 1.587328], [3.163377, 3.164275, 3.167472], [4.752775, 4.753673, 4.75687], [3.167503, 3.168401, 6.342153], [4.752775, 4.753673, 7.927435], [3.163377, 3.164275, 9.516833], [4.751307, 4.752205, 11.096978], [3.166941, 6.338955, 0.004553], [4.751307, 7.925706, 1.587328], [3.167503, 6.338955, 3.171598], [4.752775, 7.924238, 4.75687], [3.169343, 6.338955, 6.342153], [4.752775, 7.924238, 7.927435], [3.167503, 6.338955, 9.512707], [4.751307, 7.925706, 11.096978], [3.163561, 9.513452, 0.004553], [4.753143, 11.093793, 1.587315], [3.163377, 9.513636, 3.167472], [4.751307, 11.09378, 4.755402], [3.167503, 9.50951, 6.342153], [4.751307, 11.09378, 7.928903], [3.163377, 9.513636, 9.516833], [4.753143, 11.093793, 11.096991], [6.338057, 0.001355, 0.004553], [7.922972, 1.584117, 1.587315], [6.338057, 0.001355, 3.171036], [7.924808, 1.58413, 4.755402], [6.338057, 0.001355, 6.342153], [7.924808, 1.58413, 7.928903], [6.338057, 0.001355, 9.513269], [7.922972, 1.584117, 11.096991], [6.338057, 3.167839, 0.004553], [7.924808, 4.752205, 1.587328], [6.338057, 3.168401, 3.171598], [7.92334, 4.753673, 4.75687], [6.338057, 3.170241, 6.342153], [7.92334, 4.753673, 7.927435], [6.338057, 3.168401, 9.512707], [7.924808, 4.752205, 11.096978], [6.338057, 6.338955, 0.004553], [7.924808, 7.925706, 1.587328], [6.338057, 6.338955, 3.173438], [7.92334, 7.924238, 4.75687], [6.338057, 6.338955, 6.342153], [7.92334, 7.924238, 7.927435], [6.338057, 6.338955, 9.510867], [7.924808, 7.925706, 11.096978], [6.338057, 9.510072, 0.004553], [7.922972, 11.093793, 1.587315], [6.338057, 9.50951, 3.171598], [7.924808, 11.09378, 4.755402], [6.338057, 9.50767, 6.342153], [7.924808, 11.09378, 7.928903], [6.338057, 9.50951, 9.512707], [7.922972, 11.093793, 11.096991], [9.550373, 0.001355, 0.004553], [11.098712, 1.578301, 1.581498], [9.512554, 0.001355, 3.167656], [11.092895, 1.584117, 4.757238], [9.509174, 0.001355, 6.342153], [11.092895, 1.584117, 7.927067], [9.512554, 0.001355, 9.516649], [11.098712, 1.578301, 11.102807], [9.512554, 3.164459, 0.004553], [11.092895, 4.754041, 1.587315], [9.512738, 3.164275, 3.167472], [11.092882, 4.752205, 4.755402], [9.508612, 3.168401, 6.342153], [11.092882, 4.752205, 7.928903], [9.512738, 3.164275, 9.516833], [11.092895, 4.754041, 11.096991], [9.509174, 6.338955, 0.004553], [11.092895, 7.92387, 1.587315], [9.508612, 6.338955, 3.171598], [11.092882, 7.925706, 4.755402], [9.506772, 6.338955, 6.342153], [11.092882, 7.925706, 7.928903], [9.508612, 6.338955, 9.512707], [11.092895, 7.92387, 11.096991], [9.512554, 9.513452, 0.004553], [11.098712, 11.09961, 1.581498], [9.512738, 9.513636, 3.167472], [11.092895, 11.093793, 4.757238], [9.508612, 9.50951, 6.342153], [11.092895, 11.093793, 7.927067], [9.512738, 9.513636, 9.516833], [11.098712, 11.09961, 11.102807]]}, "relaxed_by_dft_angstrom": {"symbols": ["Be", "W", "W", "W", "W", "W", "W", "W", "W", "W", "W", "W", "W", "W", "W", "W", "W", "W", "W", "W", "W", "W", "W", "W", "W", "W", "W", "W", "W", "W", "W", "W", "W", "W", "W", "W", "W", "W", "W", "W", "W", "W", "W", "W", "W", "W", "W", "W", "W", "W", "W", "W", "W", "W", "W", "W", "W", "W", "W", "W", "W", "W", "W", "W", "W", "W", "W", "W", "W", "W", "W", "W", "W", "W", "W", "W", "W", "W", "W", "W", "W", "W", "W", "W", "W", "W", "W", "W", "W", "W", "W", "W", "W", "W", "W", "W", "W", "W", "W", "W", "W", "W", "W", "W", "W", "W", "W", "W", "W", "W", "W", "W", "W", "W", "W", "W", "W", "W", "W", "W", "W", "W", "W", "W", "W", "W", "W", "W"], "cell": [[12.6752, 0.0, 0.0], [0.0, 12.6752, 0.0], [0.0, 0.0, 12.6752]], "positions": [[0.000457, 0.001355, 0.004553], [1.583941, 1.584839, 1.588036], [0.000457, 0.001355, 3.128726], [1.583226, 1.584124, 4.758873], [0.000457, 0.001355, 6.342153], [1.583226, 1.584124, 7.925432], [0.000457, 0.001355, 9.555579], [1.583941, 1.584839, 11.096269], [0.000457, 3.125529, 0.004553], [1.583226, 4.755676, 1.587322], [0.000457, 3.167284, 3.170481], [1.583696, 4.752576, 4.755773], [0.000457, 3.168563, 6.342153], [1.583696, 4.752576, 7.928532], [0.000457, 3.167284, 9.513824], [1.583226, 4.755676, 11.096984], [0.000457, 6.338955, 0.004553], [1.583226, 7.922235, 1.587322], [0.000457, 6.338955, 3.171761], [1.583696, 7.925335, 4.755773], [0.000457, 6.338955, 6.342153], [1.583696, 7.925335, 7.928532], [0.000457, 6.338955, 9.512545], [1.583226, 7.922235, 11.096984], [0.000457, 9.552382, 0.004553], [1.583941, 11.093072, 1.588036], [0.000457, 9.510627, 3.170481], [1.583226, 11.093786, 4.758873], [0.000457, 9.509347, 6.342153], [1.583226, 11.093786, 7.925432], [0.000457, 9.510627, 9.513824], [1.583941, 11.093072, 11.096269], [3.124631, 0.001355, 0.004553], [4.754778, 1.584124, 1.587322], [3.166386, 0.001355, 3.170481], [4.751678, 1.584594, 4.755773], [3.167665, 0.001355, 6.342153], [4.751678, 1.584594, 7.928532], [3.166386, 0.001355, 9.513824], [4.754778, 1.584124, 11.096984], [3.166386, 3.167284, 0.004553], [4.751678, 4.752576, 1.587791], [3.164719, 3.165617, 3.168814], [4.752514, 4.753412, 4.756609], [3.167264, 3.168162, 6.342153], [4.752514, 4.753412, 7.927696], [3.164719, 3.165617, 9.515491], [4.751678, 4.752576, 11.096514], [3.167665, 6.338955, 0.004553], [4.751678, 7.925335, 1.587791], [3.167264, 6.338955, 3.17136], [4.752514, 7.924499, 4.756609], [3.171165, 6.338955, 6.342153], [4.752514, 7.924499, 7.927696], [3.167264, 6.338955, 9.512946], [4.751678, 7.925335, 11.096514], [3.166386, 9.510627, 0.004553], [4.754778, 11.093786, 1.587322], [3.164719, 9.512294, 3.168814], [4.751678, 11.093317, 4.755773], [3.167264, 9.509748, 6.342153], [4.751678, 11.093317, 7.928532], [3.164719, 9.512294, 9.515491], [4.754778, 11.093786, 11.096984], [6.338057, 0.001355, 0.004553], [7.921337, 1.584124, 1.587322], [6.338057, 0.001355, 3.171761], [7.924437, 1.584594, 4.755773], [6.338057, 0.001355, 6.342153], [7.924437, 1.584594, 7.928532], [6.338057, 0.001355, 9.512545], [7.921337, 1.584124, 11.096984], [6.338057, 3.168563, 0.004553], [7.924437, 4.752576, 1.587791], [6.338057, 3.168162, 3.17136], [7.923601, 4.753412, 4.756609], [6.338057, 3.172063, 6.342153], [7.923601, 4.753412, 7.927696], [6.338057, 3.168162, 9.512946], [7.924437, 4.752576, 11.096514], [6.338057, 6.338955, 0.004553], [7.924437, 7.925335, 1.587791], [6.338057, 6.338955, 3.17526], [7.923601, 7.924499, 4.756609], [6.338057, 6.338955, 6.342153], [7.923601, 7.924499, 7.927696], [6.338057, 6.338955, 9.509045], [7.924437, 7.925335, 11.096514], [6.338057, 9.509347, 0.004553], [7.921337, 11.093786, 1.587322], [6.338057, 9.509748, 3.17136], [7.924437, 11.093317, 4.755773], [6.338057, 9.505848, 6.342153], [7.924437, 11.093317, 7.928532], [6.338057, 9.509748, 9.512946], [7.921337, 11.093786, 11.096984], [9.551484, 0.001355, 0.004553], [11.092174, 1.584839, 1.588036], [9.509729, 0.001355, 3.170481], [11.092888, 1.584124, 4.758873], [9.508449, 0.001355, 6.342153], [11.092888, 1.584124, 7.925432], [9.509729, 0.001355, 9.513824], [11.092174, 1.584839, 11.096269], [9.509729, 3.167284, 0.004553], [11.092888, 4.755676, 1.587322], [9.511396, 3.165617, 3.168814], [11.092419, 4.752576, 4.755773], [9.50885, 3.168162, 6.342153], [11.092419, 4.752576, 7.928532], [9.511396, 3.165617, 9.515491], [11.092888, 4.755676, 11.096984], [9.508449, 6.338955, 0.004553], [11.092888, 7.922235, 1.587322], [9.50885, 6.338955, 3.17136], [11.092419, 7.925335, 4.755773], [9.50495, 6.338955, 6.342153], [11.092419, 7.925335, 7.928532], [9.50885, 6.338955, 9.512946], [11.092888, 7.922235, 11.096984], [9.509729, 9.510627, 0.004553], [11.092174, 11.093072, 1.588036], [9.511396, 9.512294, 3.168814], [11.092888, 11.093786, 4.758873], [9.50885, 9.509748, 6.342153], [11.092888, 11.093786, 7.925432], [9.511396, 9.512294, 9.515491], [11.092174, 11.093072, 11.096269]]}}, {"cell": "clean Σ3(111) tilt boundary", "k_mesh": [5, 5, 2], "energy_eV": -998118.0298213629, "stress_GPa": [[3.2011, 0.0045, -0.0], [0.0045, 3.2063, 0.0], [-0.0, 0.0, 0.6049]], "total_site_moment_bohr_magnetons": 0.0, "start_made_by": "relaxation in the learned potential PET-OMat", "start_angstrom": {"symbols": ["W", "W", "W", "W", "W", "W", "W", "W", "W", "W", "W", "W", "W", "W", "W", "W", "W", "W", "W", "W", "W", "W", "W", "W", "W", "W", "W", "W", "W", "W", "W", "W", "W", "W", "W", "W", "W", "W", "W", "W", "W", "W", "W", "W", "W", "W", "W", "W", "W", "W", "W", "W", "W", "W", "W", "W", "W", "W", "W", "W", "W", "W", "W", "W", "W", "W", "W", "W", "W", "W", "W", "W", "W", "W", "W", "W", "W", "W", "W", "W", "W", "W", "W", "W", "W", "W", "W", "W", "W", "W", "W", "W", "W", "W", "W", "W"], "cell": [[8.96272, -0.0, -0.0], [4.48136, 7.761943, -0.0], [-2.24068, 1.293657, 22.683283]], "positions": [[3.373783, 1.951391, 17.48035], [5.614534, 3.245007, 18.725477], [7.855053, 4.538757, 19.48855], [3.374066, 1.951228, 20.377689], [5.614447, 3.245057, 21.345914], [7.854928, 4.538829, 22.229298], [1.132801, 0.657908, 0.478503], [3.373283, 1.95168, 1.361887], [5.613664, 3.245509, 2.330112], [1.132676, 0.65798, 3.219251], [3.373195, 1.95173, 3.982324], [5.613946, 3.245346, 5.227451], [5.614208, 3.245195, 16.236951], [3.373164, 4.539063, 15.473301], [3.37325, 1.951699, 14.583852], [5.613972, 3.245331, 13.614098], [3.37338, 4.538938, 12.741907], [3.373524, 1.95154, 11.819066], [5.614205, 3.245197, 10.888735], [1.132989, 0.657799, 9.965894], [3.373757, 1.951406, 9.093703], [5.614479, 3.245039, 8.123949], [1.133206, 0.657674, 7.2345], [3.373521, 1.951542, 6.47085], [5.614463, 5.832362, 17.48035], [7.855214, 7.125979, 18.725477], [10.095733, 8.419729, 19.48855], [5.614745, 5.832199, 20.377689], [7.855127, 7.126029, 21.345914], [10.095608, 8.419801, 22.229298], [3.373481, 4.538879, 0.478503], [5.613963, 5.832651, 1.361887], [7.854344, 7.126481, 2.330112], [3.373356, 4.538952, 3.219251], [5.613875, 5.832702, 3.982324], [7.854626, 7.126318, 5.227451], [7.854888, 7.126167, 16.236951], [5.613844, 8.420034, 15.473301], [5.61393, 5.83267, 14.583852], [7.854652, 7.126303, 13.614098], [5.61406, 8.419909, 12.741907], [5.614204, 5.832512, 11.819066], [7.854885, 7.126169, 10.888735], [3.373669, 4.538771, 9.965894], [5.614437, 5.832377, 9.093703], [7.855159, 7.12601, 8.123949], [3.373886, 4.538646, 7.2345], [5.614201, 5.832514, 6.47085], [-1.107577, 1.951391, 17.48035], [1.133174, 3.245007, 18.725477], [3.373693, 4.538757, 19.48855], [-1.107294, 1.951228, 20.377689], [1.133087, 3.245057, 21.345914], [3.373568, 4.538829, 22.229298], [5.614161, 0.657908, 0.478503], [7.854642, 1.95168, 1.361887], [10.095024, 3.245509, 2.330112], [5.614036, 0.65798, 3.219251], [7.854555, 1.95173, 3.982324], [10.095306, 3.245346, 5.227451], [1.132848, 3.245195, 16.236951], [7.854524, 4.539063, 15.473301], [7.85461, 1.951699, 14.583852], [1.132612, 3.245331, 13.614098], [7.85474, 4.538938, 12.741907], [7.854884, 1.95154, 11.819066], [1.132845, 3.245197, 10.888735], [5.614349, 0.657799, 9.965894], [7.855117, 1.951406, 9.093703], [1.133119, 3.245039, 8.123949], [5.614566, 0.657674, 7.2345], [7.854881, 1.951542, 6.47085], [1.133103, 5.832362, 17.48035], [3.373854, 7.125979, 18.725477], [5.614373, 8.419729, 19.48855], [1.133386, 5.832199, 20.377689], [3.373767, 7.126029, 21.345914], [5.614248, 8.419801, 22.229298], [7.854841, 4.538879, 0.478503], [10.095322, 5.832651, 1.361887], [12.335704, 7.126481, 2.330112], [7.854716, 4.538952, 3.219251], [10.095235, 5.832702, 3.982324], [12.335986, 7.126318, 5.227451], [3.373528, 7.126167, 16.236951], [10.095204, 8.420034, 15.473301], [10.09529, 5.83267, 14.583852], [3.373292, 7.126303, 13.614098], [10.09542, 8.419909, 12.741907], [10.095564, 5.832512, 11.819066], [3.373525, 7.126169, 10.888735], [7.855029, 4.538771, 9.965894], [10.095797, 5.832377, 9.093703], [3.373799, 7.12601, 8.123949], [7.855245, 4.538646, 7.2345], [10.095561, 5.832514, 6.47085]]}, "relaxed_by_dft_angstrom": {"symbols": ["W", "W", "W", "W", "W", "W", "W", "W", "W", "W", "W", "W", "W", "W", "W", "W", "W", "W", "W", "W", "W", "W", "W", "W", "W", "W", "W", "W", "W", "W", "W", "W", "W", "W", "W", "W", "W", "W", "W", "W", "W", "W", "W", "W", "W", "W", "W", "W", "W", "W", "W", "W", "W", "W", "W", "W", "W", "W", "W", "W", "W", "W", "W", "W", "W", "W", "W", "W", "W", "W", "W", "W", "W", "W", "W", "W", "W", "W", "W", "W", "W", "W", "W", "W", "W", "W", "W", "W", "W", "W", "W", "W", "W", "W", "W", "W"], "cell": [[8.96272, 0.0, 0.0], [4.48136, 7.761943, 0.0], [-2.24068, 1.293657, 22.683283]], "positions": [[3.37345, 1.951583, 17.48807], [5.614173, 3.245215, 18.728719], [7.8549, 4.538845, 19.471028], [3.373553, 1.951524, 20.388191], [5.614162, 3.245222, 21.335154], [7.854886, 4.538853, 22.244527], [1.132843, 0.657884, 0.463274], [3.373567, 1.951516, 1.372647], [5.614177, 3.245213, 2.31961], [1.132829, 0.657892, 3.236773], [3.373556, 1.951522, 3.979082], [5.61428, 3.245154, 5.219731], [5.614155, 3.245226, 16.237531], [3.373458, 4.538893, 15.479676], [3.373469, 1.951572, 14.577424], [5.614112, 3.245251, 13.626086], [3.373487, 4.538876, 12.730171], [3.373558, 1.951521, 11.828872], [5.614171, 3.245217, 10.878929], [1.132883, 0.657861, 9.97763], [3.373617, 1.951486, 9.081715], [5.614261, 3.245165, 8.130377], [1.132911, 0.657844, 7.228125], [3.373575, 1.951511, 6.47027], [5.61413, 5.832555, 17.48807], [7.854853, 7.126187, 18.728719], [10.09558, 8.419817, 19.471028], [5.614233, 5.832495, 20.388191], [7.854842, 7.126193, 21.335154], [10.095566, 8.419825, 22.244527], [3.373523, 4.538855, 0.463274], [5.614247, 5.832487, 1.372647], [7.854857, 7.126185, 2.31961], [3.373509, 4.538863, 3.236773], [5.614236, 5.832494, 3.979082], [7.85496, 7.126125, 5.219731], [7.854835, 7.126198, 16.237531], [5.614138, 8.419864, 15.479676], [5.614149, 5.832544, 14.577424], [7.854792, 7.126222, 13.626086], [5.614167, 8.419848, 12.730171], [5.614238, 5.832492, 11.828872], [7.854851, 7.126188, 10.878929], [3.373563, 4.538832, 9.97763], [5.614297, 5.832458, 9.081715], [7.854941, 7.126136, 8.130377], [3.373591, 4.538816, 7.228125], [5.614255, 5.832483, 6.47027], [-1.10791, 1.951583, 17.48807], [1.132813, 3.245215, 18.728719], [3.37354, 4.538845, 19.471028], [-1.107807, 1.951524, 20.388191], [1.132802, 3.245222, 21.335154], [3.373526, 4.538853, 22.244527], [5.614203, 0.657884, 0.463274], [7.854927, 1.951516, 1.372647], [10.095537, 3.245213, 2.31961], [5.614189, 0.657892, 3.236773], [7.854916, 1.951522, 3.979082], [10.09564, 3.245154, 5.219731], [1.132795, 3.245226, 16.237531], [7.854818, 4.538893, 15.479676], [7.854829, 1.951572, 14.577424], [1.132752, 3.245251, 13.626086], [7.854847, 4.538876, 12.730171], [7.854918, 1.951521, 11.828872], [1.132811, 3.245217, 10.878929], [5.614243, 0.657861, 9.97763], [7.854977, 1.951486, 9.081715], [1.132901, 3.245165, 8.130377], [5.614271, 0.657844, 7.228125], [7.854935, 1.951511, 6.47027], [1.13277, 5.832555, 17.48807], [3.373493, 7.126187, 18.728719], [5.61422, 8.419817, 19.471028], [1.132873, 5.832495, 20.388191], [3.373482, 7.126193, 21.335154], [5.614206, 8.419825, 22.244527], [7.854883, 4.538855, 0.463274], [10.095607, 5.832487, 1.372647], [12.336217, 7.126185, 2.31961], [7.854869, 4.538863, 3.236773], [10.095596, 5.832494, 3.979082], [12.33632, 7.126125, 5.219731], [3.373475, 7.126198, 16.237531], [10.095498, 8.419864, 15.479676], [10.095509, 5.832544, 14.577424], [3.373432, 7.126222, 13.626086], [10.095527, 8.419848, 12.730171], [10.095598, 5.832492, 11.828872], [3.373491, 7.126188, 10.878929], [7.854923, 4.538832, 9.97763], [10.095657, 5.832458, 9.081715], [3.373581, 7.126136, 8.130377], [7.854951, 4.538816, 7.228125], [10.095615, 5.832483, 6.47027]]}}, {"cell": "Σ3(111) tilt boundary with one Be", "site": "interstitial, 11 neighbours at 2.22–2.85 Å and the next at 3.94", "energy_from_the_grain_eV": -2.09, "k_mesh": [5, 5, 2], "energy_eV": -998212.3421079498, "stress_GPa": [[2.8001, 0.0026, -0.0027], [0.0026, 2.8031, 0.0015], [-0.0027, 0.0015, -1.3341]], "total_site_moment_bohr_magnetons": 0.0, "start_made_by": "relaxation in the learned potential PET-OMat", "start_angstrom": {"symbols": ["W", "W", "W", "W", "W", "W", "W", "W", "W", "W", "W", "W", "W", "W", "W", "W", "W", "W", "W", "W", "W", "W", "W", "W", "W", "W", "W", "W", "W", "W", "W", "W", "W", "W", "W", "W", "W", "W", "W", "W", "W", "W", "W", "W", "W", "W", "W", "W", "W", "W", "W", "W", "W", "W", "W", "W", "W", "W", "W", "W", "W", "W", "W", "W", "W", "W", "W", "W", "W", "W", "W", "W", "W", "W", "W", "W", "W", "W", "W", "W", "W", "W", "W", "W", "W", "W", "W", "W", "W", "W", "W", "W", "W", "W", "W", "W", "Be"], "cell": [[8.96272, 0.0, 0.0], [4.48136, 7.761943, 0.0], [-2.24068, 1.293657, 22.683283]], "positions": [[3.383656, 1.939928, 17.507822], [5.620009, 3.232014, 18.752906], [7.861339, 4.526614, 19.494181], [3.397008, 1.949205, 20.452908], [5.619271, 3.232442, 21.370148], [7.862732, 4.527415, 22.280778], [1.134412, 0.647147, 0.509373], [3.378645, 1.944007, 1.410271], [5.619844, 3.23211, 2.354355], [1.13602, 0.646219, 3.273112], [3.378687, 1.941612, 4.006606], [5.620107, 3.231958, 5.241929], [5.619552, 3.232279, 16.254234], [3.377892, 4.526502, 15.495883], [3.396969, 1.949024, 14.554611], [5.61968, 3.232206, 13.631029], [3.376674, 4.527206, 12.733011], [3.383648, 1.940726, 11.823566], [5.620131, 3.231945, 10.883493], [1.138665, 0.644691, 9.96855], [3.38076, 1.939092, 9.088656], [5.619983, 3.232031, 8.140301], [1.138006, 0.64507, 7.236109], [3.379701, 1.938843, 6.48924], [5.620812, 5.814797, 17.507822], [7.834279, 7.128235, 18.758503], [10.100878, 8.405609, 19.494181], [5.619456, 5.798596, 20.452908], [7.871928, 7.106497, 21.382254], [10.10088, 8.404003, 22.280778], [3.378844, 4.525952, 0.49851], [5.614775, 5.817097, 1.410271], [7.860179, 7.113281, 2.374141], [3.378429, 4.526191, 3.267605], [5.616869, 5.818259, 4.006606], [7.860957, 7.112832, 5.244012], [7.83441, 7.128159, 16.246562], [5.61887, 8.407302, 15.289089], [5.619591, 5.79872, 14.554611], [7.871351, 7.106831, 13.617427], [5.619869, 8.406725, 12.668409], [5.620118, 5.814405, 11.823566], [7.864533, 7.110767, 10.878919], [3.379488, 4.52558, 9.982961], [5.620088, 5.817722, 9.088656], [7.861354, 7.112603, 8.139043], [3.378901, 4.525919, 7.240017], [5.619775, 5.818765, 6.48924], [-1.10517, 1.940169, 17.50797], [1.138536, 3.202271, 18.759026], [3.377673, 4.526628, 19.493633], [-1.120278, 1.948894, 20.452885], [1.138121, 3.245993, 21.382597], [3.376397, 4.527364, 22.280914], [5.623137, 0.647073, 0.509474], [7.860066, 1.938718, 1.406659], [10.10042, 3.232275, 2.354299], [5.620978, 0.646203, 3.27325], [7.860326, 1.938567, 4.005689], [10.10145, 3.232218, 5.241627], [1.138279, 3.204113, 16.24706], [7.861177, 4.526718, 15.495718], [7.842375, 1.948931, 14.554379], [1.138406, 3.244984, 13.617402], [7.86319, 4.527238, 12.733018], [7.856571, 1.940736, 11.823423], [1.138801, 3.236455, 10.878785], [5.620203, 0.644669, 9.983065], [7.859301, 1.939158, 9.088478], [1.138731, 3.23275, 8.138543], [5.619955, 0.644994, 7.240241], [7.859369, 1.93912, 6.488904], [1.138551, 5.819386, 17.507054], [3.405031, 7.127956, 18.759026], [5.619486, 8.406945, 19.706289], [1.138357, 5.819498, 20.404347], [3.36696, 7.106455, 21.382597], [5.619383, 8.407005, 22.348828], [7.860198, 4.521777, 0.509474], [10.105184, 5.817127, 1.410313], [12.341349, 7.113678, 2.354299], [7.859873, 4.524081, 3.27325], [10.103397, 5.818159, 4.007515], [12.341914, 7.112815, 5.241627], [3.403308, 7.127258, 16.24706], [10.100707, 8.405698, 15.495718], [10.100861, 5.819623, 14.600919], [3.367977, 7.106713, 13.617402], [10.101264, 8.403695, 12.733018], [10.101367, 5.81933, 11.832555], [3.375559, 7.110635, 10.878785], [7.860814, 4.52552, 9.983065], [10.101377, 5.819325, 9.092345], [3.378734, 7.112549, 8.138543], [7.860407, 4.525572, 7.240241], [10.10064, 5.81975, 6.490696], [5.620455, 8.406386, 17.50347]]}, "relaxed_by_dft_angstrom": {"symbols": ["W", "W", "W", "W", "W", "W", "W", "W", "W", "W", "W", "W", "W", "W", "W", "W", "W", "W", "W", "W", "W", "W", "W", "W", "W", "W", "W", "W", "W", "W", "W", "W", "W", "W", "W", "W", "W", "W", "W", "W", "W", "W", "W", "W", "W", "W", "W", "W", "W", "W", "W", "W", "W", "W", "W", "W", "W", "W", "W", "W", "W", "W", "W", "W", "W", "W", "W", "W", "W", "W", "W", "W", "W", "W", "W", "W", "W", "W", "W", "W", "W", "W", "W", "W", "W", "W", "W", "W", "W", "W", "W", "W", "W", "W", "W", "W", "Be"], "cell": [[8.96272, 0.0, 0.0], [4.48136, 7.761943, 0.0], [-2.24068, 1.293657, 22.683283]], "positions": [[3.378949, 1.938756, 17.508108], [5.619401, 3.232366, 18.753813], [7.859649, 4.525606, 19.497453], [3.398693, 1.950014, 20.453742], [5.619579, 3.232263, 21.370924], [7.863667, 4.527889, 22.282903], [1.135235, 0.646672, 0.515686], [3.379015, 1.941609, 1.410947], [5.620305, 3.231844, 2.359344], [1.136447, 0.645972, 3.277509], [3.37813, 1.944548, 4.01183], [5.618491, 3.232891, 5.243748], [5.619876, 3.232092, 16.252961], [3.380678, 4.524894, 15.493862], [3.397349, 1.949249, 14.550369], [5.61955, 3.23228, 13.630002], [3.375228, 4.52804, 12.730986], [3.383884, 1.941222, 11.818634], [5.620007, 3.232016, 10.883443], [1.138211, 0.644954, 9.964938], [3.380582, 1.939088, 9.088342], [5.619393, 3.232371, 8.137832], [1.138167, 0.644979, 7.231254], [3.381219, 1.937434, 6.490487], [5.619474, 5.819459, 17.508108], [7.83048, 7.130428, 18.75596], [10.100906, 8.407578, 19.497453], [5.619596, 5.796732, 20.453742], [7.872697, 7.106053, 21.385157], [10.100938, 8.402956, 22.282903], [3.379018, 4.525852, 0.505998], [5.617037, 5.817976, 1.410947], [7.860738, 7.112959, 2.378589], [3.379357, 4.525656, 3.269084], [5.614049, 5.817273, 4.01183], [7.860379, 7.113166, 5.245118], [7.836237, 7.127104, 16.247778], [5.619778, 8.406777, 15.281702], [5.619587, 5.798278, 14.550369], [7.870148, 7.107525, 13.615092], [5.619693, 8.406826, 12.670467], [5.619807, 5.813953, 11.818634], [7.864085, 7.111026, 10.879339], [3.378361, 4.526231, 9.978652], [5.620003, 5.817879, 9.088342], [7.861792, 7.11235, 8.132315], [3.37915, 4.525776, 7.234753], [5.621754, 5.818155, 6.490487], [-1.10287, 1.938842, 17.50796], [1.138193, 3.197818, 18.755741], [3.379345, 4.525663, 19.497257], [-1.122254, 1.950034, 20.45367], [1.138152, 3.246738, 21.384551], [3.375497, 4.527885, 22.282739], [5.622521, 0.646806, 0.51579], [7.860262, 1.938604, 1.407331], [10.10029, 3.232335, 2.359], [5.621572, 0.646316, 3.278534], [7.86121, 1.938057, 4.005157], [10.102241, 3.232992, 5.243315], [1.138222, 3.204282, 16.247612], [7.858709, 4.524863, 15.493088], [7.84221, 1.949027, 14.550174], [1.138502, 3.243566, 13.61517], [7.864322, 4.527919, 12.73149], [7.855763, 1.941202, 11.818683], [1.138197, 3.236129, 10.878782], [5.62012, 0.643956, 9.978987], [7.859222, 1.939205, 9.085668], [1.139229, 3.233762, 8.131908], [5.620433, 0.644891, 7.236147], [7.858663, 1.939527, 6.48628], [1.137892, 5.819766, 17.507144], [3.408717, 7.13048, 18.755741], [5.619497, 8.406939, 19.72474], [1.138166, 5.819608, 20.404594], [3.36633, 7.106056, 21.384551], [5.619663, 8.406843, 22.34276], [7.860122, 4.522444, 0.51579], [10.103603, 5.81804, 1.410957], [12.341232, 7.113761, 2.359], [7.860072, 4.523511, 3.278534], [10.106727, 5.816236, 4.012463], [12.341639, 7.111743, 5.243315], [3.403133, 7.127222, 16.247612], [10.10108, 8.408763, 15.493088], [10.101222, 5.819414, 14.599952], [3.369252, 7.107338, 13.61517], [10.101239, 8.402374, 12.73149], [10.101148, 5.819457, 11.830024], [3.37554, 7.111321, 10.878782], [7.861389, 4.525948, 9.978987], [10.101197, 5.819429, 9.090447], [3.378106, 7.111611, 8.131908], [7.860736, 4.52521, 7.236147], [10.099417, 5.820457, 6.490858], [5.619558, 8.406904, 17.503618]]}}, {"cell": "Σ3(111) tilt boundary with one Be", "site": "interstitial, 11 neighbours at 2.21–2.97 Å and the next at 3.85", "energy_from_the_grain_eV": -1.606, "k_mesh": [5, 5, 2], "energy_eV": -998211.8638048795, "stress_GPa": [[2.596, 0.0039, -0.0059], [0.0039, 2.6005, 0.0034], [-0.0059, 0.0034, -1.1787]], "total_site_moment_bohr_magnetons": 0.0, "start_made_by": "relaxation in the learned potential PET-OMat", "start_angstrom": {"symbols": ["W", "W", "W", "W", "W", "W", "W", "W", "W", "W", "W", "W", "W", "W", "W", "W", "W", "W", "W", "W", "W", "W", "W", "W", "W", "W", "W", "W", "W", "W", "W", "W", "W", "W", "W", "W", "W", "W", "W", "W", "W", "W", "W", "W", "W", "W", "W", "W", "W", "W", "W", "W", "W", "W", "W", "W", "W", "W", "W", "W", "W", "W", "W", "W", "W", "W", "W", "W", "W", "W", "W", "W", "W", "W", "W", "W", "W", "W", "W", "W", "W", "W", "W", "W", "W", "W", "W", "W", "W", "W", "W", "W", "W", "W", "W", "W", "Be"], "cell": [[8.96272, 0.0, 0.0], [4.48136, 7.761943, 0.0], [-2.24068, 1.293657, 22.683283]], "positions": [[3.380123, 1.965309, 17.51263], [5.627553, 3.264397, 18.820272], [7.860257, 4.553331, 17.999683], [3.377975, 1.966551, 20.410897], [5.645131, 3.275819, 21.394111], [7.859254, 4.55391, 22.471016], [1.137293, 0.65664, 0.511661], [3.394173, 1.957198, 1.425659], [5.618821, 3.258082, 2.356773], [1.137435, 0.666501, 3.278837], [3.381698, 1.9644, 4.018001], [5.620705, 3.25953, 5.250601], [5.605864, 3.24983, 16.285811], [3.38076, 4.543639, 15.489493], [3.380913, 1.964853, 14.595773], [5.622636, 3.258747, 13.644514], [3.381397, 4.549749, 12.740309], [3.38147, 1.964533, 11.850931], [5.618475, 3.256067, 10.894413], [1.141808, 0.671145, 9.996389], [3.381206, 1.964684, 9.104511], [5.622511, 3.258857, 8.153271], [1.140247, 0.669753, 7.252925], [3.380519, 1.965081, 6.503196], [5.558682, 5.882147, 17.428091], [7.860154, 7.131378, 18.820272], [10.10482, 8.432061, 19.498735], [5.644471, 5.832617, 20.393567], [7.859053, 7.110444, 21.394111], [10.104357, 8.432329, 22.275439], [3.39205, 4.561993, 0.511661], [5.618771, 5.847455, 1.402761], [7.861258, 7.142098, 2.356773], [3.383581, 4.556939, 3.278837], [5.619128, 5.847249, 4.009553], [7.860947, 7.139742, 5.250601], [7.861927, 7.157445, 16.285811], [5.628903, 8.437537, 15.489493], [5.61705, 5.848449, 14.566187], [7.862591, 7.138461, 13.644514], [5.623931, 8.433931, 12.740309], [5.620299, 5.846572, 11.838023], [7.86283, 7.143404, 10.894413], [3.381745, 4.55083, 9.996389], [5.622112, 5.845526, 9.101147], [7.862433, 7.138515, 8.153271], [3.382169, 4.552877, 7.252925], [5.621198, 5.846054, 6.496587], [-1.101034, 1.894829, 17.429163], [1.128678, 3.265181, 18.820208], [3.377949, 4.559029, 19.498597], [-1.103656, 1.994192, 20.39533], [1.110177, 3.275864, 21.394245], [3.37823, 4.558742, 22.275132], [5.618873, 0.672767, 0.481559], [7.843385, 1.957171, 1.425582], [10.100315, 3.260033, 2.40701], [5.618631, 0.672907, 3.279119], [7.856478, 1.964402, 4.017013], [10.102381, 3.258841, 5.268288], [1.154425, 3.250317, 16.286729], [7.861876, 4.552397, 15.430691], [7.862458, 1.958815, 14.566705], [1.13956, 3.2589, 13.644853], [7.862545, 4.552012, 12.705785], [7.862801, 1.962451, 11.838706], [1.144376, 3.256119, 10.895073], [5.621109, 0.671476, 9.996111], [7.862838, 1.96479, 9.102658], [1.140074, 3.258604, 8.155979], [5.621436, 0.671286, 7.25253], [7.862211, 1.96487, 6.501558], [1.200582, 5.881346, 17.429163], [3.378425, 7.140919, 18.752233], [5.614169, 8.432275, 19.498597], [1.113222, 5.833936, 20.39533], [3.378184, 7.141058, 21.35672], [5.614557, 8.432176, 22.275132], [7.845791, 4.561684, 0.511257], [10.100163, 5.866024, 1.425582], [12.339157, 7.142067, 2.356911], [7.853836, 4.557039, 3.278595], [10.100447, 5.851071, 4.017013], [12.343438, 7.139595, 5.25023], [3.380583, 7.139673, 16.243025], [10.095175, 8.43763, 15.48998], [10.108275, 5.848685, 14.566705], [3.381059, 7.139398, 13.63027], [10.101516, 8.43397, 12.740387], [10.105299, 5.846569, 11.838706], [3.381481, 7.139154, 10.89052], [7.862513, 4.552029, 9.995705], [10.103289, 5.845367, 9.102658], [3.381522, 7.13913, 8.15206], [7.86088, 4.552972, 7.249971], [10.102908, 5.845871, 6.501558], [7.862236, 4.552189, 20.236589]]}, "relaxed_by_dft_angstrom": {"symbols": ["W", "W", "W", "W", "W", "W", "W", "W", "W", "W", "W", "W", "W", "W", "W", "W", "W", "W", "W", "W", "W", "W", "W", "W", "W", "W", "W", "W", "W", "W", "W", "W", "W", "W", "W", "W", "W", "W", "W", "W", "W", "W", "W", "W", "W", "W", "W", "W", "W", "W", "W", "W", "W", "W", "W", "W", "W", "W", "W", "W", "W", "W", "W", "W", "W", "W", "W", "W", "W", "W", "W", "W", "W", "W", "W", "W", "W", "W", "W", "W", "W", "W", "W", "W", "W", "W", "W", "W", "W", "W", "W", "W", "W", "W", "W", "W", "Be"], "cell": [[8.96272, 0.0, 0.0], [4.48136, 7.761943, 0.0], [-2.24068, 1.293657, 22.683283]], "positions": [[3.379864, 1.965459, 17.484848], [5.612014, 3.255379, 18.813509], [7.861203, 4.552786, 18.031574], [3.378705, 1.966129, 20.422915], [5.644413, 3.274307, 21.395418], [7.860218, 4.553355, 22.465771], [1.138065, 0.656411, 0.520098], [3.393625, 1.957514, 1.424991], [5.619069, 3.25658, 2.364592], [1.138153, 0.665026, 3.280327], [3.380359, 1.965174, 4.023694], [5.619778, 3.260469, 5.255957], [5.591766, 3.241739, 16.285755], [3.380627, 4.545541, 15.471935], [3.380885, 1.96487, 14.574985], [5.627288, 3.262196, 13.64061], [3.380762, 4.550697, 12.738578], [3.380785, 1.964927, 11.838776], [5.616028, 3.255682, 10.892735], [1.141066, 0.671546, 9.99035], [3.381209, 1.964683, 9.100662], [5.622839, 3.259243, 8.146591], [1.140641, 0.670935, 7.246538], [3.38104, 1.96478, 6.503761], [5.57493, 5.872766, 17.442894], [7.860196, 7.149344, 18.813509], [10.105007, 8.431954, 19.509359], [5.642937, 5.833502, 20.402312], [7.860003, 7.111822, 21.395418], [10.106472, 8.431108, 22.277591], [3.392633, 4.561439, 0.520098], [5.61923, 5.847189, 1.40224], [7.862683, 7.142634, 2.364592], [3.385217, 4.557055, 3.280327], [5.619681, 5.846929, 4.011869], [7.859669, 7.140075, 5.255957], [7.861884, 7.173699, 16.285755], [5.62719, 8.4367, 15.471935], [5.621062, 5.846132, 14.567155], [7.861929, 7.132708, 13.64061], [5.622791, 8.434006, 12.738578], [5.619198, 5.847208, 11.832608], [7.86194, 7.145716, 10.892735], [3.381027, 4.551272, 9.99035], [5.622922, 5.845058, 9.098335], [7.862262, 7.138038, 8.146591], [3.381344, 4.551945, 7.246538], [5.620101, 5.846686, 6.494805], [-1.101549, 1.913181, 17.442842], [1.145992, 3.255186, 18.814486], [3.37907, 4.558478, 19.509512], [-1.102709, 1.993833, 20.40161], [1.11277, 3.274367, 21.395871], [3.378513, 4.560004, 22.278088], [5.619178, 0.672591, 0.48632], [7.845145, 1.957293, 1.423635], [10.101068, 3.259599, 2.415684], [5.619506, 0.672401, 3.287097], [7.858763, 1.966047, 4.021793], [10.101959, 3.259085, 5.263912], [1.169482, 3.241624, 16.286751], [7.861891, 4.552388, 15.44027], [7.861961, 1.964647, 14.567575], [1.134011, 3.262103, 13.640927], [7.862037, 4.552304, 12.707052], [7.862205, 1.962301, 11.83282], [1.145621, 3.2554, 10.893139], [5.620629, 0.671753, 9.989495], [7.86181, 1.966164, 9.101137], [1.138905, 3.259278, 8.149249], [5.621039, 0.671516, 7.244935], [7.86176, 1.962935, 6.500629], [1.184432, 5.872616, 17.442842], [3.378609, 7.140813, 18.751121], [5.615207, 8.431581, 19.509512], [1.114005, 5.833295, 20.40161], [3.378746, 7.140734, 21.371879], [5.613606, 8.4313, 22.278088], [7.845978, 4.561576, 0.520026], [10.100937, 5.864439, 1.423635], [12.338513, 7.142439, 2.364724], [7.853599, 4.557176, 3.278939], [10.100165, 5.848269, 4.021793], [12.343285, 7.139684, 5.254097], [3.38072, 7.139594, 16.234421], [10.096583, 8.436817, 15.471766], [10.102976, 5.846199, 14.567575], [3.380683, 7.139615, 13.62368], [10.101401, 8.434036, 12.738416], [10.105129, 5.84716, 11.83282], [3.381027, 7.139417, 10.888853], [7.862035, 4.552306, 9.994005], [10.101587, 5.845571, 9.101137], [3.381067, 7.139394, 8.147536], [7.861818, 4.552431, 7.237458], [10.104359, 5.847229, 6.500629], [7.859272, 4.553901, 20.246148]]}}, {"cell": "clean Σ5(310) tilt boundary", "k_mesh": [4, 3, 2], "energy_eV": -1122879.6833611936, "stress_GPa": [[5.3505, -0.0, -0.0], [-0.0, 3.3657, -0.0], [-0.0, -0.0, 0.2856]], "total_site_moment_bohr_magnetons": 0.0, "start_made_by": "relaxation in the learned potential PET-OMat", "start_angstrom": {"symbols": ["W", "W", "W", "W", "W", "W", "W", "W", "W", "W", "W", "W", "W", "W", "W", "W", "W", "W", "W", "W", "W", "W", "W", "W", "W", "W", "W", "W", "W", "W", "W", "W", "W", "W", "W", "W", "W", "W", "W", "W", "W", "W", "W", "W", "W", "W", "W", "W", "W", "W", "W", "W", "W", "W", "W", "W", "W", "W", "W", "W", "W", "W", "W", "W", "W", "W", "W", "W", "W", "W", "W", "W", "W", "W", "W", "W", "W", "W", "W", "W", "W", "W", "W", "W", "W", "W", "W", "W", "W", "W", "W", "W", "W", "W", "W", "W", "W", "W", "W", "W", "W", "W", "W", "W", "W", "W", "W", "W"], "cell": [[9.5064, 0.0, 0.0], [0.0, 10.020625, -0.0], [0.0, 0.0, 18.675206]], "positions": [[2.373036, 4.049415, 14.532093], [3.667235, 2.016267, 15.774028], [3.725442, 5.015273, 16.673245], [2.123932, 3.023642, 17.701114], [0.545757, 0.999343, 0.038928], [3.714557, 4.023416, 1.012449], [2.123932, 1.999118, 2.02547], [2.141042, 5.017799, 3.053339], [3.667235, 3.006492, 3.952556], [1.078836, 2.016267, 13.290159], [2.605029, 0.00496, 12.390942], [2.622139, 3.023642, 11.363073], [1.031514, 0.999343, 10.350052], [8.953514, 9.033728, 9.376531], [2.622139, 1.999118, 8.363511], [1.020629, 0.007487, 7.335642], [1.078836, 3.006492, 6.436425], [2.373036, 0.973344, 5.19449], [3.957436, 9.059728, 14.532093], [5.251635, 7.02658, 15.774028], [5.309842, 0.00496, 16.673245], [3.708332, 8.033954, 17.701114], [2.130157, 6.009656, 0.038928], [5.298957, 9.033728, 1.012449], [3.708332, 7.00943, 2.02547], [3.725442, 0.007487, 3.053339], [5.251635, 8.016805, 3.952556], [2.663236, 7.02658, 13.290159], [4.189429, 5.015273, 12.390942], [4.206539, 8.033954, 11.363073], [2.615914, 6.009656, 10.350052], [1.031514, 4.023416, 9.376531], [4.206539, 7.00943, 8.363511], [2.605029, 5.017799, 7.335642], [2.663236, 8.016805, 6.436425], [3.957436, 5.983657, 5.19449], [5.541836, 4.049415, 14.532093], [6.836035, 2.016267, 15.774028], [6.894242, 5.015273, 16.673245], [5.292732, 3.023642, 17.701114], [3.714557, 0.999343, 0.038928], [6.883357, 4.023416, 1.012449], [5.292732, 1.999118, 2.02547], [5.309842, 5.017799, 3.053339], [6.836035, 3.006492, 3.952556], [4.247636, 2.016267, 13.290159], [5.773829, 0.00496, 12.390942], [5.790939, 3.023642, 11.363073], [4.200314, 0.999343, 10.350052], [2.615914, 9.033728, 9.376531], [5.790939, 1.999118, 8.363511], [4.189429, 0.007487, 7.335642], [4.247636, 3.006492, 6.436425], [5.541836, 0.973344, 5.19449], [7.126236, 9.059728, 14.532093], [8.420435, 7.02658, 15.774028], [8.478642, 0.00496, 16.673245], [6.877132, 8.033954, 17.701114], [5.298957, 6.009656, 0.038928], [8.467757, 9.033728, 1.012449], [6.877132, 7.00943, 2.02547], [6.894242, 0.007487, 3.053339], [8.420435, 8.016805, 3.952556], [5.832036, 7.02658, 13.290159], [7.358229, 5.015273, 12.390942], [7.375339, 8.033954, 11.363073], [5.784714, 6.009656, 10.350052], [4.200314, 4.023416, 9.376531], [7.375339, 7.00943, 8.363511], [5.773829, 5.017799, 7.335642], [5.832036, 8.016805, 6.436425], [7.126236, 5.983657, 5.19449], [8.710636, 4.049415, 14.532093], [0.498435, 2.016267, 15.774028], [0.556642, 5.015273, 16.673245], [8.461532, 3.023642, 17.701114], [6.883357, 0.999343, 0.038928], [0.545757, 4.023416, 1.012449], [8.461532, 1.999118, 2.02547], [8.478642, 5.017799, 3.053339], [0.498435, 3.006492, 3.952556], [7.416436, 2.016267, 13.290159], [8.942629, 0.00496, 12.390942], [8.959739, 3.023642, 11.363073], [7.369114, 0.999343, 10.350052], [5.784714, 9.033728, 9.376531], [8.959739, 1.999118, 8.363511], [7.358229, 0.007487, 7.335642], [7.416436, 3.006492, 6.436425], [8.710636, 0.973344, 5.19449], [0.788636, 9.059728, 14.532093], [2.082835, 7.02658, 15.774028], [2.141042, 0.00496, 16.673245], [0.539532, 8.033954, 17.701114], [8.467757, 6.009656, 0.038928], [2.130157, 9.033728, 1.012449], [0.539532, 7.00943, 2.02547], [0.556642, 0.007487, 3.053339], [2.082835, 8.016805, 3.952556], [9.000836, 7.02658, 13.290159], [1.020629, 5.015273, 12.390942], [1.037739, 8.033954, 11.363073], [8.953514, 6.009656, 10.350052], [7.369114, 4.023416, 9.376531], [1.037739, 7.00943, 8.363511], [8.942629, 5.017799, 7.335642], [9.000836, 8.016805, 6.436425], [0.788636, 5.983657, 5.19449]]}, "relaxed_by_dft_angstrom": {"symbols": ["W", "W", "W", "W", "W", "W", "W", "W", "W", "W", "W", "W", "W", "W", "W", "W", "W", "W", "W", "W", "W", "W", "W", "W", "W", "W", "W", "W", "W", "W", "W", "W", "W", "W", "W", "W", "W", "W", "W", "W", "W", "W", "W", "W", "W", "W", "W", "W", "W", "W", "W", "W", "W", "W", "W", "W", "W", "W", "W", "W", "W", "W", "W", "W", "W", "W", "W", "W", "W", "W", "W", "W", "W", "W", "W", "W", "W", "W", "W", "W", "W", "W", "W", "W", "W", "W", "W", "W", "W", "W", "W", "W", "W", "W", "W", "W", "W", "W", "W", "W", "W", "W", "W", "W", "W", "W", "W", "W"], "cell": [[9.5064, 0.0, 0.0], [0.0, 10.020625, 0.0], [0.0, 0.0, 18.675206]], "positions": [[2.373036, 4.037517, 14.532093], [3.594431, 2.003115, 15.765223], [3.662428, 5.007804, 16.67887], [2.076861, 3.022158, 17.704202], [0.490946, 1.002311, 0.036377], [3.659746, 4.020448, 1.015001], [2.076861, 2.000601, 2.022382], [2.078028, 5.025268, 3.047714], [3.594431, 3.019645, 3.961361], [1.15164, 2.003115, 13.298964], [2.668043, -0.002508, 12.385317], [2.66921, 3.022158, 11.359985], [1.086325, 1.002311, 10.352604], [9.008325, 9.030761, 9.37398], [2.66921, 2.000601, 8.366599], [1.083643, 0.014955, 7.341267], [1.15164, 3.019645, 6.42762], [2.373036, 0.985242, 5.19449], [3.957436, 9.047829, 14.532093], [5.178831, 7.013427, 15.765223], [5.246828, -0.002508, 16.67887], [3.661261, 8.032471, 17.704202], [2.075346, 6.012623, 0.036377], [5.244146, 9.030761, 1.015001], [3.661261, 7.010914, 2.022382], [3.662428, 0.014955, 3.047714], [5.178831, 8.029957, 3.961361], [2.73604, 7.013427, 13.298964], [4.252443, 5.007804, 12.385317], [4.25361, 8.032471, 11.359985], [2.670725, 6.012623, 10.352604], [1.086325, 4.020448, 9.37398], [4.25361, 7.010914, 8.366599], [2.668043, 5.025268, 7.341267], [2.73604, 8.029957, 6.42762], [3.957436, 5.995555, 5.19449], [5.541836, 4.037517, 14.532093], [6.763231, 2.003115, 15.765223], [6.831228, 5.007804, 16.67887], [5.245661, 3.022158, 17.704202], [3.659746, 1.002311, 0.036377], [6.828546, 4.020448, 1.015001], [5.245661, 2.000601, 2.022382], [5.246828, 5.025268, 3.047714], [6.763231, 3.019645, 3.961361], [4.32044, 2.003115, 13.298964], [5.836843, -0.002508, 12.385317], [5.83801, 3.022158, 11.359985], [4.255125, 1.002311, 10.352604], [2.670725, 9.030761, 9.37398], [5.83801, 2.000601, 8.366599], [4.252443, 0.014955, 7.341267], [4.32044, 3.019645, 6.42762], [5.541836, 0.985242, 5.19449], [7.126236, 9.047829, 14.532093], [8.347631, 7.013427, 15.765223], [8.415628, -0.002508, 16.67887], [6.830061, 8.032471, 17.704202], [5.244146, 6.012623, 0.036377], [8.412946, 9.030761, 1.015001], [6.830061, 7.010914, 2.022382], [6.831228, 0.014955, 3.047714], [8.347631, 8.029957, 3.961361], [5.90484, 7.013427, 13.298964], [7.421243, 5.007804, 12.385317], [7.42241, 8.032471, 11.359985], [5.839525, 6.012623, 10.352604], [4.255125, 4.020448, 9.37398], [7.42241, 7.010914, 8.366599], [5.836843, 5.025268, 7.341267], [5.90484, 8.029957, 6.42762], [7.126236, 5.995555, 5.19449], [8.710636, 4.037517, 14.532093], [0.425631, 2.003115, 15.765223], [0.493628, 5.007804, 16.67887], [8.414461, 3.022158, 17.704202], [6.828546, 1.002311, 0.036377], [0.490946, 4.020448, 1.015001], [8.414461, 2.000601, 2.022382], [8.415628, 5.025268, 3.047714], [0.425631, 3.019645, 3.961361], [7.48924, 2.003115, 13.298964], [9.005643, -0.002508, 12.385317], [9.00681, 3.022158, 11.359985], [7.423925, 1.002311, 10.352604], [5.839525, 9.030761, 9.37398], [9.00681, 2.000601, 8.366599], [7.421243, 0.014955, 7.341267], [7.48924, 3.019645, 6.42762], [8.710636, 0.985242, 5.19449], [0.788636, 9.047829, 14.532093], [2.010031, 7.013427, 15.765223], [2.078028, -0.002508, 16.67887], [0.492461, 8.032471, 17.704202], [8.412946, 6.012623, 0.036377], [2.075346, 9.030761, 1.015001], [0.492461, 7.010914, 2.022382], [0.493628, 0.014955, 3.047714], [2.010031, 8.029957, 3.961361], [9.07364, 7.013427, 13.298964], [1.083643, 5.007804, 12.385317], [1.08481, 8.032471, 11.359985], [9.008325, 6.012623, 10.352604], [7.423925, 4.020448, 9.37398], [1.08481, 7.010914, 8.366599], [9.005643, 5.025268, 7.341267], [9.07364, 8.029957, 6.42762], [0.788636, 5.995555, 5.19449]]}}, {"cell": "Σ5(310) tilt boundary with one Be", "site": "interstitial, 9 neighbours at 2.29–3.05 Å and the next at 3.77", "energy_from_the_grain_eV": -2.125, "k_mesh": [4, 3, 2], "energy_eV": -1122974.0541346504, "stress_GPa": [[4.3211, 0.0, 0.8503], [0.0, 2.8906, 0.0], [0.8503, 0.0, -0.9344]], "total_site_moment_bohr_magnetons": 0.0, "start_made_by": "relaxation in the learned potential PET-OMat", "start_angstrom": {"symbols": ["W", "W", "W", "W", "W", "W", "W", "W", "W", "W", "W", "W", "W", "W", "W", "W", "W", "W", "W", "W", "W", "W", "W", "W", "W", "W", "W", "W", "W", "W", "W", "W", "W", "W", "W", "W", "W", "W", "W", "W", "W", "W", "W", "W", "W", "W", "W", "W", "W", "W", "W", "W", "W", "W", "W", "W", "W", "W", "W", "W", "W", "W", "W", "W", "W", "W", "W", "W", "W", "W", "W", "W", "W", "W", "W", "W", "W", "W", "W", "W", "W", "W", "W", "W", "W", "W", "W", "W", "W", "W", "W", "W", "W", "W", "W", "W", "W", "W", "W", "W", "W", "W", "W", "W", "W", "W", "W", "W", "Be"], "cell": [[9.5064, 0.0, 0.0], [0.0, 10.020625, 0.0], [0.0, 0.0, 18.675206]], "positions": [[2.374673, 4.039289, 14.537103], [3.623453, 2.008487, 15.771269], [3.691693, 5.009646, 16.676049], [2.10996, 3.026015, 17.705455], [0.530061, 1.009541, 0.02712], [3.69992, 4.023109, 1.012829], [2.124234, 2.011448, 2.017715], [2.110342, 5.027997, 3.049135], [3.643046, 3.038238, 3.955299], [1.127708, 2.008789, 13.304943], [2.64165, 0.001618, 12.398349], [2.638548, 3.026706, 11.367674], [1.049927, 1.009541, 10.372788], [8.959477, 9.035407, 9.412282], [2.632997, 2.010617, 8.378055], [1.027601, 0.02921, 7.413829], [1.115667, 3.021236, 6.437174], [2.390795, 0.990631, 5.188728], [3.959172, 9.047361, 14.537138], [5.209148, 7.015812, 15.771881], [5.277219, 0.001995, 16.675063], [3.69923, 8.036414, 17.696812], [2.113951, 6.01082, 0.028668], [5.294379, 9.036895, 1.006544], [3.733231, 7.000059, 1.984646], [3.728252, 0.029458, 3.032256], [5.246065, 8.036465, 3.951434], [2.710591, 7.016271, 13.302548], [4.225565, 5.009401, 12.39642], [4.219575, 8.036113, 11.371377], [2.636094, 6.013734, 10.362794], [1.051161, 4.024071, 9.383237], [4.20456, 7.013164, 8.379881], [2.633574, 5.034953, 7.338647], [2.650723, 8.042596, 6.430607], [3.964419, 6.017365, 5.195642], [5.543195, 4.037963, 14.537556], [6.79185, 2.008022, 15.773264], [6.860824, 5.009401, 16.678693], [5.280273, 3.026379, 17.706192], [3.701621, 1.007771, 0.031573], [6.869862, 4.024437, 1.018826], [5.291717, 2.010187, 2.020446], [5.28729, 5.028885, 3.053095], [6.80169, 3.024759, 3.964874], [4.294539, 2.008022, 13.30185], [5.809171, 0.001995, 12.40005], [5.806115, 3.026379, 11.368921], [4.21735, 1.006503, 10.362441], [2.63269, 9.032882, 9.390341], [5.794671, 2.010187, 8.379461], [4.200351, 0.015707, 7.345221], [4.284699, 3.024759, 6.435034], [5.543195, 0.987692, 5.199953], [7.127218, 9.047361, 14.537975], [8.375799, 7.016271, 15.772565], [8.444739, 0.001618, 16.676764], [6.866813, 8.036113, 17.703736], [5.289848, 6.010642, 0.030913], [8.453699, 9.032882, 1.009567], [6.881828, 7.013164, 2.020025], [6.886039, 0.015707, 3.054686], [8.435667, 8.042596, 3.969301], [5.877242, 7.015812, 13.303233], [7.394697, 5.009646, 12.399063], [7.387159, 8.036414, 11.3783], [5.79654, 6.010642, 10.368994], [4.216526, 4.024437, 9.381082], [7.353158, 7.000059, 8.415261], [5.7991, 5.028885, 7.346812], [5.840324, 8.036465, 6.448474], [7.121971, 6.017365, 5.204265], [8.711716, 4.039289, 14.53801], [0.452282, 2.008789, 15.77017], [0.521094, 5.009937, 16.678219], [8.447841, 3.026706, 17.707438], [6.869038, 1.006503, 0.037467], [0.528827, 4.024071, 1.016671], [8.453391, 2.010617, 2.021852], [8.452816, 5.034953, 3.06126], [0.464323, 3.021236, 3.962734], [7.462936, 2.008487, 13.303845], [8.978472, 0.002572, 12.404231], [8.976429, 3.026015, 11.369658], [7.384767, 1.007771, 10.368334], [5.79201, 9.036895, 9.393364], [8.962154, 2.011448, 8.382192], [7.358138, 0.029458, 7.367651], [7.443343, 3.038238, 6.444609], [8.695594, 0.990631, 5.211179], [0.789995, 9.045582, 14.537556], [2.038201, 7.014875, 15.77008], [2.107917, 0.002572, 16.670881], [0.527061, 8.036179, 17.701065], [8.450294, 6.013734, 0.037114], [2.126912, 9.035407, 0.987625], [0.54061, 7.01075, 2.003132], [0.552388, 0.02921, 2.986078], [2.165468, 8.001073, 3.860472], [9.048189, 7.014875, 13.305034], [1.058896, 5.009937, 12.396893], [1.052928, 8.036179, 11.374048], [8.972437, 6.01082, 10.37124], [7.386469, 4.023109, 9.387079], [1.039379, 7.01075, 8.396775], [8.976047, 5.027997, 7.350771], [8.920922, 8.001073, 6.539435], [0.789995, 6.066154, 5.199953], [0.789995, 9.184057, 5.199953]]}, "relaxed_by_dft_angstrom": {"symbols": ["W", "W", "W", "W", "W", "W", "W", "W", "W", "W", "W", "W", "W", "W", "W", "W", "W", "W", "W", "W", "W", "W", "W", "W", "W", "W", "W", "W", "W", "W", "W", "W", "W", "W", "W", "W", "W", "W", "W", "W", "W", "W", "W", "W", "W", "W", "W", "W", "W", "W", "W", "W", "W", "W", "W", "W", "W", "W", "W", "W", "W", "W", "W", "W", "W", "W", "W", "W", "W", "W", "W", "W", "W", "W", "W", "W", "W", "W", "W", "W", "W", "W", "W", "W", "W", "W", "W", "W", "W", "W", "W", "W", "W", "W", "W", "W", "W", "W", "W", "W", "W", "W", "W", "W", "W", "W", "W", "W", "Be"], "cell": [[9.5064, 0.0, 0.0], [0.0, 10.020625, 0.0], [0.0, 0.0, 18.675206]], "positions": [[2.374142, 4.043118, 14.538084], [3.613272, 2.009833, 15.76842], [3.685593, 5.007377, 16.675823], [2.101667, 3.026229, 17.704877], [0.524857, 1.009111, 0.024738], [3.693139, 4.024452, 1.014649], [2.11659, 2.014351, 2.018109], [2.0969, 5.023837, 3.061257], [3.626186, 3.033144, 3.958188], [1.139284, 2.009063, 13.306046], [2.648471, 0.001498, 12.402436], [2.646982, 3.026672, 11.366632], [1.055132, 1.009111, 10.375169], [8.962807, 9.03597, 9.423855], [2.64091, 2.012626, 8.374925], [1.016163, 0.026571, 7.421066], [1.133046, 3.010094, 6.435619], [2.394367, 0.964306, 5.171035], [3.959005, 9.043091, 14.538572], [5.199993, 7.013062, 15.769707], [5.270831, 0.002646, 16.671168], [3.692627, 8.036482, 17.692578], [2.108613, 6.0079, 0.031305], [5.292793, 9.036632, 0.999201], [3.733032, 6.994409, 1.974965], [3.733102, 0.031599, 3.018076], [5.250387, 8.035011, 3.944125], [2.718114, 7.012258, 13.302943], [4.230882, 5.00791, 12.393921], [4.226477, 8.036438, 11.375916], [2.641454, 6.013006, 10.359078], [1.057549, 4.024774, 9.380619], [4.205871, 7.014526, 8.378679], [2.638464, 5.038933, 7.32418], [2.626916, 8.062486, 6.431226], [3.964734, 6.037534, 5.196124], [5.543195, 4.043655, 14.537557], [6.781212, 2.010361, 15.771939], [6.855507, 5.00791, 16.681192], [5.273118, 3.027259, 17.7045], [3.695554, 1.009513, 0.026586], [6.864695, 4.023845, 1.021636], [5.282949, 2.011722, 2.022016], [5.280239, 5.02812, 3.061807], [6.789605, 3.020267, 3.967164], [4.305177, 2.010361, 13.303174], [5.815558, 0.002646, 12.403945], [5.813272, 3.027259, 11.370613], [4.222036, 1.00694, 10.364525], [2.634963, 9.036181, 9.394099], [5.80344, 2.011722, 8.377891], [4.198682, 0.016174, 7.350795], [4.296784, 3.020267, 6.432743], [5.543195, 0.966583, 5.199954], [7.127384, 9.043091, 14.536541], [8.368275, 7.012258, 15.77217], [8.437918, 0.001498, 16.672677], [6.859912, 8.036438, 17.699197], [5.285253, 6.011113, 0.033012], [8.451426, 9.036181, 1.005808], [6.880518, 7.014526, 2.021229], [6.887707, 0.016174, 3.049112], [8.459473, 8.062486, 3.968682], [5.886397, 7.013062, 13.305406], [7.400796, 5.007377, 12.39929], [7.393762, 8.036482, 11.382535], [5.801136, 6.011113, 10.366895], [4.221694, 4.023845, 9.378271], [7.353357, 6.994409, 8.424943], [5.80615, 5.02812, 7.338101], [5.836002, 8.035011, 6.455783], [7.121655, 6.037534, 5.203783], [8.712247, 4.043118, 14.537029], [0.440705, 2.009063, 15.769067], [0.514649, 5.007498, 16.680672], [8.439407, 3.026672, 17.708481], [6.864353, 1.00694, 0.035382], [0.52244, 4.024774, 1.019288], [8.445479, 2.012626, 2.024983], [8.447925, 5.038933, 3.075727], [0.446943, 3.010094, 3.964288], [7.473117, 2.009833, 13.306693], [8.984948, 0.003355, 12.412507], [8.984722, 3.026229, 11.370236], [7.390835, 1.009513, 10.373322], [5.793596, 9.036632, 9.400706], [8.969799, 2.014351, 8.381798], [7.353287, 0.031599, 7.381831], [7.460203, 3.033144, 6.441719], [8.692022, 0.964306, 5.228872], [0.789995, 9.037575, 14.537557], [2.030018, 7.01046, 15.770789], [2.101442, 0.003355, 16.662607], [0.519381, 8.036762, 17.695567], [8.444935, 6.013006, 0.040829], [2.123583, 9.03597, 0.976052], [0.537845, 7.012684, 2.000016], [0.563827, 0.026571, 2.978841], [2.202345, 7.998607, 3.827926], [9.056371, 7.01046, 13.304325], [1.06534, 5.007498, 12.394441], [1.060608, 8.036762, 11.379546], [8.977776, 6.0079, 10.368602], [7.39325, 4.024452, 9.385258], [1.042144, 7.012684, 8.399892], [8.989489, 5.023837, 7.33865], [8.884045, 7.998607, 6.571982], [0.789995, 6.128042, 5.199954], [0.789995, 9.174948, 5.199954]]}}, {"cell": "clean Σ5(210) tilt boundary", "k_mesh": [4, 5, 2], "energy_eV": -873348.3189772194, "stress_GPa": [[3.3706, -0.0, -0.0], [-0.0, 5.5311, -0.2072], [-0.0, -0.2072, -0.4242]], "total_site_moment_bohr_magnetons": 0.0, "start_made_by": "relaxation in the learned potential PET-OMat", "start_angstrom": {"symbols": ["W", "W", "W", "W", "W", "W", "W", "W", "W", "W", "W", "W", "W", "W", "W", "W", "W", "W", "W", "W", "W", "W", "W", "W", "W", "W", "W", "W", "W", "W", "W", "W", "W", "W", "W", "W", "W", "W", "W", "W", "W", "W", "W", "W", "W", "W", "W", "W", "W", "W", "W", "W", "W", "W", "W", "W", "W", "W", "W", "W", "W", "W", "W", "W", "W", "W", "W", "W", "W", "W", "W", "W", "W", "W", "W", "W", "W", "W", "W", "W", "W", "W", "W", "W"], "cell": [[9.5064, 0.0, 0.0], [0.0, 7.085652, -0.0], [0.0, 3.306638, 20.520443]], "positions": [[3.970209, 3.600212, 15.519647], [0.779628, 8.123897, 16.835357], [2.358479, 5.814654, 17.08991], [0.761426, 3.705088, 18.057112], [2.355851, 8.637612, 18.879548], [0.770476, 6.485884, 19.421484], [2.352271, 4.395196, 20.117152], [0.767871, 5.997324, 0.43363], [2.354876, 3.906635, 1.129298], [0.771451, 1.754907, 1.671234], [2.345826, 6.687431, 2.49367], [0.774079, 4.577866, 3.460872], [2.364028, 2.268622, 3.715425], [8.723409, 6.792307, 5.031135], [2.373225, 8.440734, 14.781387], [0.788469, 6.260238, 14.281491], [2.377151, 4.167662, 13.43645], [0.790632, 9.103131, 12.713477], [2.374877, 6.957608, 12.073892], [0.790309, 4.85036, 11.343354], [2.374733, 2.725587, 10.60598], [0.790333, 7.666932, 9.944802], [2.374709, 5.542159, 9.207428], [0.790477, 3.434911, 8.47689], [2.375032, 1.289388, 7.837305], [0.792751, 6.224857, 7.114332], [2.372869, 4.132281, 6.269291], [0.788825, 1.951785, 5.769395], [7.139009, 3.600212, 15.519647], [3.948428, 8.123897, 16.835357], [5.527279, 5.814654, 17.08991], [3.930226, 3.705088, 18.057112], [5.524651, 8.637612, 18.879548], [3.939276, 6.485884, 19.421484], [5.521071, 4.395196, 20.117152], [3.936671, 5.997324, 0.43363], [5.523676, 3.906635, 1.129298], [3.940251, 1.754907, 1.671234], [5.514626, 6.687431, 2.49367], [3.942879, 4.577866, 3.460872], [5.532828, 2.268622, 3.715425], [2.385809, 6.792307, 5.031135], [5.542025, 8.440734, 14.781387], [3.957269, 6.260238, 14.281491], [5.545951, 4.167662, 13.43645], [3.959432, 9.103131, 12.713477], [5.543677, 6.957608, 12.073892], [3.959109, 4.85036, 11.343354], [5.543533, 2.725587, 10.60598], [3.959133, 7.666932, 9.944802], [5.543509, 5.542159, 9.207428], [3.959277, 3.434911, 8.47689], [5.543832, 1.289388, 7.837305], [3.961551, 6.224857, 7.114332], [5.541669, 4.132281, 6.269291], [3.957625, 1.951785, 5.769395], [0.801409, 3.600212, 15.519647], [7.117228, 8.123897, 16.835357], [8.696079, 5.814654, 17.08991], [7.099026, 3.705088, 18.057112], [8.693451, 8.637612, 18.879548], [7.108076, 6.485884, 19.421484], [8.689871, 4.395196, 20.117152], [7.105471, 5.997324, 0.43363], [8.692476, 3.906635, 1.129298], [7.109051, 1.754907, 1.671234], [8.683426, 6.687431, 2.49367], [7.111679, 4.577866, 3.460872], [8.701628, 2.268622, 3.715425], [5.554609, 6.792307, 5.031135], [8.710825, 8.440734, 14.781387], [7.126069, 6.260238, 14.281491], [8.714751, 4.167662, 13.43645], [7.128232, 9.103131, 12.713477], [8.712477, 6.957608, 12.073892], [7.127909, 4.85036, 11.343354], [8.712333, 2.725587, 10.60598], [7.127933, 7.666932, 9.944802], [8.712309, 5.542159, 9.207428], [7.128077, 3.434911, 8.47689], [8.712632, 1.289388, 7.837305], [7.130351, 6.224857, 7.114332], [8.710469, 4.132281, 6.269291], [7.126425, 1.951785, 5.769395]]}, "relaxed_by_dft_angstrom": {"symbols": ["W", "W", "W", "W", "W", "W", "W", "W", "W", "W", "W", "W", "W", "W", "W", "W", "W", "W", "W", "W", "W", "W", "W", "W", "W", "W", "W", "W", "W", "W", "W", "W", "W", "W", "W", "W", "W", "W", "W", "W", "W", "W", "W", "W", "W", "W", "W", "W", "W", "W", "W", "W", "W", "W", "W", "W", "W", "W", "W", "W", "W", "W", "W", "W", "W", "W", "W", "W", "W", "W", "W", "W", "W", "W", "W", "W", "W", "W", "W", "W", "W", "W", "W", "W"], "cell": [[9.5064, 0.0, 0.0], [0.0, 7.085652, 0.0], [0.0, 3.306638, 20.520443]], "positions": [[3.996915, 3.588903, 15.539296], [0.775267, 8.171619, 16.817255], [2.34788, 5.810677, 17.122332], [0.736823, 3.701571, 18.064305], [2.341086, 8.6205, 18.886133], [0.757346, 6.487982, 19.422564], [2.335511, 4.38627, 20.125752], [0.751111, 6.006249, 0.42503], [2.341746, 3.904537, 1.128218], [0.756686, 1.772019, 1.664649], [2.321223, 6.690948, 2.486477], [0.76348, 4.581842, 3.42845], [2.359667, 2.2209, 3.733527], [8.750115, 6.803617, 5.011486], [2.380183, 8.383916, 14.762069], [0.794782, 6.221426, 14.262288], [2.389247, 4.145923, 13.441897], [0.799712, 9.100869, 12.711982], [2.382005, 6.95183, 12.055969], [0.797826, 4.84338, 11.342468], [2.383155, 2.723658, 10.603787], [0.798755, 7.668861, 9.946995], [2.382226, 5.549139, 9.208314], [0.797605, 3.440689, 8.494813], [2.384112, 1.29165, 7.8388], [0.804847, 6.246596, 7.108885], [2.379182, 4.171093, 6.288494], [0.795783, 2.008603, 5.788713], [7.165715, 3.588903, 15.539296], [3.944067, 8.171619, 16.817255], [5.51668, 5.810677, 17.122332], [3.905623, 3.701571, 18.064305], [5.509886, 8.6205, 18.886133], [3.926146, 6.487982, 19.422564], [5.504311, 4.38627, 20.125752], [3.919911, 6.006249, 0.42503], [5.510546, 3.904537, 1.128218], [3.925486, 1.772019, 1.664649], [5.490023, 6.690948, 2.486477], [3.93228, 4.581842, 3.42845], [5.528467, 2.2209, 3.733527], [2.412515, 6.803617, 5.011486], [5.548983, 8.383916, 14.762069], [3.963582, 6.221426, 14.262288], [5.558047, 4.145923, 13.441897], [3.968512, 9.100869, 12.711982], [5.550805, 6.95183, 12.055969], [3.966626, 4.84338, 11.342468], [5.551955, 2.723658, 10.603787], [3.967555, 7.668861, 9.946995], [5.551026, 5.549139, 9.208314], [3.966405, 3.440689, 8.494813], [5.552912, 1.29165, 7.8388], [3.973647, 6.246596, 7.108885], [5.547982, 4.171093, 6.288494], [3.964583, 2.008603, 5.788713], [0.828115, 3.588903, 15.539296], [7.112867, 8.171619, 16.817255], [8.68548, 5.810677, 17.122332], [7.074423, 3.701571, 18.064305], [8.678686, 8.6205, 18.886133], [7.094946, 6.487982, 19.422564], [8.673111, 4.38627, 20.125752], [7.088711, 6.006249, 0.42503], [8.679346, 3.904537, 1.128218], [7.094286, 1.772019, 1.664649], [8.658823, 6.690948, 2.486477], [7.10108, 4.581842, 3.42845], [8.697267, 2.2209, 3.733527], [5.581315, 6.803617, 5.011486], [8.717783, 8.383916, 14.762069], [7.132382, 6.221426, 14.262288], [8.726847, 4.145923, 13.441897], [7.137312, 9.100869, 12.711982], [8.719605, 6.95183, 12.055969], [7.135426, 4.84338, 11.342468], [8.720755, 2.723658, 10.603787], [7.136355, 7.668861, 9.946995], [8.719826, 5.549139, 9.208314], [7.135205, 3.440689, 8.494813], [8.721712, 1.29165, 7.8388], [7.142447, 6.246596, 7.108885], [8.716782, 4.171093, 6.288494], [7.133383, 2.008603, 5.788713]]}}, {"cell": "Σ5(210) tilt boundary with one Be", "site": "interstitial, 8 neighbours at 2.37–2.61 Å and the next at 2.97", "energy_from_the_grain_eV": -2.572, "k_mesh": [4, 5, 2], "energy_eV": -873443.1349779741, "stress_GPa": [[2.0043, -0.0045, -0.2783], [-0.0045, 4.8409, -0.7036], [-0.2783, -0.7036, -1.8249]], "total_site_moment_bohr_magnetons": 0.0, "start_made_by": "relaxation in the learned potential PET-OMat", "start_angstrom": {"symbols": ["W", "W", "W", "W", "W", "W", "W", "W", "W", "W", "W", "W", "W", "W", "W", "W", "W", "W", "W", "W", "W", "W", "W", "W", "W", "W", "W", "W", "W", "W", "W", "W", "W", "W", "W", "W", "W", "W", "W", "W", "W", "W", "W", "W", "W", "W", "W", "W", "W", "W", "W", "W", "W", "W", "W", "W", "W", "W", "W", "W", "W", "W", "W", "W", "W", "W", "W", "W", "W", "W", "W", "W", "W", "W", "W", "W", "W", "W", "W", "W", "W", "W", "W", "W", "Be"], "cell": [[9.5064, 0.0, 0.0], [0.0, 7.085652, 0.0], [0.0, 3.306638, 20.520443]], "positions": [[4.405412, 3.63311, 15.578331], [0.785386, 8.142622, 16.814138], [2.357671, 5.77757, 17.09571], [0.759185, 3.744515, 18.156554], [2.353496, 8.658308, 18.898044], [0.771453, 6.538405, 19.450186], [2.351485, 4.439358, 20.173842], [0.765229, 6.056971, 0.447187], [2.355129, 3.959187, 1.151635], [0.766433, 1.826901, 1.694449], [2.343611, 6.745296, 2.497833], [0.773308, 4.635964, 3.45853], [2.363925, 2.272537, 3.751459], [8.739064, 6.831647, 5.016761], [2.375282, 8.385267, 14.737509], [0.800222, 6.169183, 14.266271], [2.380426, 4.116082, 13.563978], [0.789893, 9.090653, 12.720104], [2.375447, 6.93153, 12.062935], [0.810614, 4.825996, 11.340896], [2.376743, 2.708904, 10.622145], [0.79628, 7.652481, 9.946173], [2.375834, 5.535555, 9.206415], [0.794864, 3.428459, 8.49654], [2.377404, 1.283418, 7.844059], [0.79841, 6.236145, 7.101442], [2.374629, 4.171021, 6.29874], [0.792133, 2.009303, 5.793979], [7.148263, 3.635601, 15.534868], [3.942463, 8.142622, 16.814138], [5.542837, 5.852388, 17.178557], [3.928037, 3.744515, 18.156554], [5.520773, 8.675109, 18.894977], [3.938804, 6.538405, 19.450186], [5.528196, 4.446295, 20.164556], [3.93774, 6.056971, 0.447187], [5.524295, 3.961516, 1.149547], [3.940559, 1.826901, 1.694449], [5.515934, 6.745843, 2.494791], [3.942034, 4.635964, 3.45853], [5.533229, 2.274229, 3.750639], [2.395063, 6.830642, 5.020431], [5.563243, 8.322031, 14.736616], [3.949035, 6.169183, 14.266271], [5.573466, 4.114598, 13.334876], [3.964915, 9.090653, 12.720104], [5.537869, 6.927025, 12.035802], [3.941054, 4.825996, 11.340896], [5.539856, 2.699359, 10.579009], [3.957205, 7.652481, 9.946173], [5.537709, 5.535781, 9.193703], [3.956029, 3.428459, 8.49654], [5.54454, 1.278405, 7.833404], [3.962442, 6.236145, 7.101442], [5.541516, 4.170422, 6.29557], [3.95843, 2.009303, 5.793979], [0.384713, 3.63311, 15.578331], [7.117125, 8.25349, 16.81732], [8.678905, 5.852388, 17.178557], [7.096811, 3.74637, 18.071842], [8.692618, 8.675109, 18.894977], [7.108329, 6.549441, 19.444099], [8.681173, 4.446295, 20.164556], [7.104685, 6.060172, 0.434991], [8.692362, 3.961516, 1.149547], [7.106696, 1.829574, 1.689449], [8.677687, 6.745843, 2.494791], [7.110871, 4.638817, 3.455861], [8.701021, 2.274229, 3.750639], [5.557461, 6.831647, 5.016761], [8.693721, 8.322031, 14.736616], [7.127829, 6.179393, 14.241787], [8.693786, 4.114598, 13.334876], [7.130604, 9.067607, 12.684226], [8.719425, 6.927025, 12.035802], [7.129034, 4.827897, 11.296009], [8.72003, 2.699359, 10.579009], [7.129943, 7.650261, 9.930764], [8.720358, 5.535781, 9.193703], [7.128647, 3.427007, 8.486457], [8.716667, 1.278405, 7.833404], [7.133626, 6.233585, 7.092276], [8.714141, 4.170422, 6.29557], [7.128482, 2.006432, 5.791825], [2.368296, 2.878179, 16.642477]]}, "relaxed_by_dft_angstrom": {"symbols": ["W", "W", "W", "W", "W", "W", "W", "W", "W", "W", "W", "W", "W", "W", "W", "W", "W", "W", "W", "W", "W", "W", "W", "W", "W", "W", "W", "W", "W", "W", "W", "W", "W", "W", "W", "W", "W", "W", "W", "W", "W", "W", "W", "W", "W", "W", "W", "W", "W", "W", "W", "W", "W", "W", "W", "W", "W", "W", "W", "W", "W", "W", "W", "W", "W", "W", "W", "W", "W", "W", "W", "W", "W", "W", "W", "W", "W", "W", "W", "W", "W", "W", "W", "W", "Be"], "cell": [[9.5064, 0.0, 0.0], [0.0, 7.085652, 0.0], [0.0, 3.306638, 20.520443]], "positions": [[4.419101, 3.646357, 15.572925], [0.784598, 8.100918, 16.820335], [2.359224, 5.810122, 17.105239], [0.764255, 3.734832, 18.156546], [2.356356, 8.661198, 18.885637], [0.771058, 6.529251, 19.462577], [2.352281, 4.436246, 20.156242], [0.760518, 6.046481, 0.447957], [2.352139, 3.945016, 1.143131], [0.763356, 1.810685, 1.695854], [2.327709, 6.728991, 2.493438], [0.771976, 4.615647, 3.455498], [2.363777, 2.259912, 3.750417], [8.750475, 6.835495, 5.01965], [2.36888, 8.405543, 14.760432], [0.792423, 6.17564, 14.282084], [2.372781, 4.126989, 13.580006], [0.784269, 9.098174, 12.723298], [2.375198, 6.940321, 12.075124], [0.810941, 4.838068, 11.339712], [2.377344, 2.721028, 10.625183], [0.797577, 7.664407, 9.948276], [2.378134, 5.548636, 9.210767], [0.799114, 3.440121, 8.492622], [2.38288, 1.296335, 7.846534], [0.80789, 6.248965, 7.104116], [2.380151, 4.179801, 6.293415], [0.799722, 2.014876, 5.795767], [7.126684, 3.628816, 15.502526], [3.940937, 8.099605, 16.821361], [5.543848, 5.842116, 17.188839], [3.949846, 3.735807, 18.161783], [5.520237, 8.668913, 18.893112], [3.938185, 6.529676, 19.464728], [5.528878, 4.438543, 20.168841], [3.936373, 6.04622, 0.449693], [5.521331, 3.951101, 1.14868], [3.936527, 1.809623, 1.697349], [5.5008, 6.725323, 2.506586], [3.941071, 4.614377, 3.453804], [5.534674, 2.261312, 3.748357], [2.421765, 6.83128, 5.014255], [5.559353, 8.35504, 14.737851], [3.950184, 6.174158, 14.283431], [5.56165, 4.122515, 13.311067], [3.961695, 9.098206, 12.724449], [5.53859, 6.934995, 12.038756], [3.942056, 4.838333, 11.339751], [5.541076, 2.705084, 10.574611], [3.959129, 7.664994, 9.949275], [5.538737, 5.545986, 9.194195], [3.959573, 3.440426, 8.493155], [5.549026, 1.288502, 7.833614], [3.970256, 6.250313, 7.109359], [5.544845, 4.177, 6.293149], [3.964738, 2.017248, 5.795894], [0.324502, 3.649569, 15.565275], [7.116251, 8.220029, 16.817709], [8.680077, 5.841993, 17.187527], [7.104104, 3.729381, 18.05611], [8.697871, 8.670253, 18.892746], [7.108201, 6.53744, 19.442729], [8.682047, 4.438868, 20.165673], [7.101737, 6.047974, 0.434258], [8.689855, 3.951697, 1.147476], [7.104404, 1.812524, 1.690334], [8.665902, 6.726463, 2.503084], [7.109888, 4.614936, 3.448225], [8.702873, 2.26301, 3.74839], [5.575821, 6.833582, 5.021842], [8.685726, 8.356549, 14.737836], [7.124507, 6.187284, 14.252036], [8.689422, 4.122905, 13.308121], [7.126138, 9.068157, 12.678977], [8.717845, 6.935314, 12.038685], [7.129243, 4.836336, 11.292586], [8.72005, 2.704968, 10.573923], [7.131817, 7.657554, 9.926587], [8.724607, 5.545998, 9.19396], [7.13278, 3.439812, 8.481548], [8.723275, 1.287828, 7.833018], [7.142526, 6.243523, 7.094104], [8.721697, 4.176154, 6.293676], [7.134856, 2.015085, 5.794977], [2.365345, 2.878461, 16.623496]]}}], "run_times": ["r²SCAN equation of state in the DFT code (1 atoms): 12 s on 16 vCPUs (Intel Xeon).", "vibrations with the learned potential PET-OMat (128 atoms): 84 s on 16 vCPUs (AMD EPYC).", "search for sites, and vibrations, with the learned potential PET-OMat, 4 runs (84 to 128 atoms): 126 to 378 s each on 16 vCPUs (AMD EPYC).", "r²SCAN relaxation, 6 runs (84 to 128 atoms): 60 to 1,186 s each on 16 vCPUs (AMD EPYC, Intel Xeon).", "search for the boundary's structure with the learned potential PET-OMat, 3 runs (84 to 108 atoms): 39 to 58 s each on 16 vCPUs (AMD EPYC, Intel Xeon).", "r²SCAN relaxation, 3 runs (96 to 97 atoms): 114 to 268 s each on 60 vCPUs (AMD EPYC, Intel Xeon)."]}